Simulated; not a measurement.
{"material": "Al in W at 400 K", "family": "solutes at the grain boundaries of liners, plugs and other chip metals", "design": {"metal": "W", "solute": "Al", "kelvin": 400}, "subject": "A solute's segregation to high-angle grain boundaries of a metal", "method": "The DFT code: r²SCAN with PAW at 420 eV and Gaussian smearing of 0.2 eV, extrapolated to none, with spin where the host is Co, and a starting spin on solutes that may keep one. One solute lies in a crystal of 96 to 128 atoms, or at one of three high-angle boundaries in a periodic bicrystal of 80 to 112. The learned potential PET-OMat (or PET-MAD, for Ti, and for O and F in Co, Mo and W) picks up to four sites at each, and DFT relaxes them. The boundaries' widths, the harmonic vibrations and the thermal expansion come from such a potential. White and Coghlan's isotherm combines the sites. Each energy is corrected, from DFT's stress, for the strain that the cell would release if the grain could swell or the boundary widen. The boundary's stiffness is the potential's.", "check_against_measurements": {"summary": "No usable free energy of one solute was found measured in any of these metals, so the checks are on others. On fourteen pairs in Cu, Ni, Al, Pt and Nb, the change between two solutes was 0.28 eV off, against 0.46 for predicting no change, and on ten in Fe it was 0.55 against 0.35, mostly since P and S were 1.1 and 0.7 eV too strong, with nearly every large change in the right direction. The measured values were about 0.6 of ours, so the error grows with the strength. Four pairs in hcp metals were checked, which is too few for a verdict. Ca and Y in Mg (−0.37 and −0.25 eV) were near the −0.32 and −0.27 that we derived from single boundaries' profiles (Mouhib 2024, whose own value from the peak is about −0.16, and Robson 2016). Co and Cr in Zr were too strong by 1.2 and 0.5 eV, against tracer diffusion's −0.07 and 0 (Corvalán Moya 2007), and the cause is unchecked. In an as-grown Ru film, which needn't be at equilibrium, one impurity that segregates in our calculation wasn't enriched at the boundaries (Wang and co-workers). Nothing checks the deepest site or the added volume, and the clean boundaries' energies, which the reports print, failed a check against hot metals, by threefold in W and Mo.", "properties": {"free energy of segregation to the boundaries": {"bar": "unchecked", "least_change_taken_as_resolved": "0.7 eV"}}, "failed": {"a clean boundary's energy": "an error in a change of 0.60 in the logarithm, against a bar of 0.30 and 0.50 for predicting no change"}}, "limits": "Three ordered boundaries stand for a polycrystal's. The sites fill independently, so solutes neither attract nor repel one another, beyond their own images 5 to 10 Å away. Whether the solute would dissolve or precipitate isn't tested. A site is set aside if the boundary rebuilds around it and stays so without the solute. In the small cell one grain can slide about 1 Å towards a solute. Such sites are kept, and their number is rough. A solute with no preference comes out near −0.05 eV, since the sites that are counted can make several monolayers. The boundaries in Ti, hcp Co and Au include twins or other boundaries of low energy, since some that are more general rebuild in the potential. r²SCAN in the DFT code gives hcp Co a fault of −75 mJ/m², against a measured 27 (Korner 1983), and magnetises Pd, which is held nonmagnetic here. The causes are unchecked. A solute with spin starts from one state in each cell, and no lower one is sought. In test cells of non-magnetic metals, of which only Cu's had a grain boundary, other starts lowered none by more than 0.13 eV, except Co in Au (0.7 eV). At the twist boundaries of Ti and hcp Co, the k-mesh lacks some of the cell's symmetry along its long axis, which the DFT code may warn of. The effect wasn't measured.", "values": [{"property": "volume that one dissolved atom adds", "value": -1.425, "unit": "Å³"}, {"property": "free energy of segregation to the boundaries", "value": -0.604, "unit": "eV"}, {"property": "segregation energy at the deepest site that was calculated", "value": -0.798, "unit": "eV"}], "free_energy_of_segregation_eV_by_kelvin": {"400": -0.604, "500": -0.584, "600": -0.57, "700": -0.561, "800": -0.558, "900": -0.558}, "report": "W is bcc here, with a = 3.169 Å and a bulk modulus of 320 GPa.\nIn the grain, Al (in place of one W, 14 neighbours at 2.77–3.13 Å and the next at 4.48) changes the volume by -1.43 Å³, or -9% of one W atom's. The learned potential PET-OMat relaxed that cell, and r²SCAN relaxed it further.\nThe energy to move one Al from the grain to each site, without vibrations, so that a negative one attracts it. The learned potential PET-OMat picked and first relaxed these sites, and r²SCAN in the DFT code relaxed them further wherever its forces asked for that. A site's number names a place in that clean boundary, and is the same for every solute in this metal. Its count can take in other sites that are nearly alike.\n  Σ3(111) tilt, clean 2.58 J/m² at 0 K:\n    -0.40 eV, counted as 11.5 sites/nm² (in place of one W, 0.1 Å from site 1, with like sites only 2.49 Å apart, 11 neighbours at 2.48–2.96 Å and the next at 4.22)\n    -0.32 eV, counted as 5.7 sites/nm² (interstitial, 11 neighbours at 2.34–2.87 Å and the next at 3.97)\n    -0.20 eV, counted as 11.5 sites/nm² (in place of one W, 0.1 Å from site 2, 13 neighbours at 2.73–3.20 Å and the next at 3.95)\n  Σ5(310) tilt, clean 2.38 J/m² at 0 K:\n    -0.37 eV, counted as 12.6 sites/nm² (in place of one W, 0.1 Å from site 1, with like sites only 2.57 Å apart, 6 neighbours at 2.59–2.74 Å and the next at 3.02)\n    -0.03 eV, counted as 6.3 sites/nm² (in place of one W, 0.1 Å from site 2, 14 neighbours at 2.67–3.37 Å and the next at 4.19)\n    +0.05 eV, counted as 12.6 sites/nm² (in place of one W, 0.1 Å from site 3, 13 neighbours at 2.72–3.18 Å and the next at 4.11)\n  Σ5(210) tilt, clean 2.93 J/m² at 0 K:\n    -0.80 eV, counted as 4.5 sites/nm² (in place of one W, 0.2 Å from site 2, 12 neighbours at 2.56–3.21 Å and the next at 4.20)\n    -0.75 eV, counted as 4.5 sites/nm² (in place of one W, 0.0 Å from site 1, 12 neighbours at 2.61–3.32 Å and the next at 3.91)\n    -0.68 eV, counted as 4.5 sites/nm² (in place of one W, 0.1 Å from site 4, 12 neighbours at 2.60–3.20 Å and the next at 4.05)\n    -0.62 eV, counted as 4.5 sites/nm² (interstitial, 10 neighbours at 2.47–3.03 Å and the next at 3.99)\n    Sites set aside, since the metal stayed rebuilt in the potential once the solute was gone: 1.\nTo the three boundaries together, at 400 K and a quarter of a monolayer, the free energy of segregation is -0.60 eV. It would be -0.65 without the vibrations and thermal expansion, which are the learned potential's, on the structures that it relaxed.", "cells": [{"cell": "clean grain", "k_mesh": [6, 6, 6], "energy_eV": -1330853.9643856292, "stress_GPa": [[0.0317, 0.0, -0.0], [0.0, 0.0317, 0.0], [-0.0, 0.0, 0.0317]], "total_site_moment_bohr_magnetons": 0.0, "start_made_by": "the ideal lattice", "start_angstrom": {"symbols": ["W", "W", "W", "W", "W", "W", "W", "W", "W", "W", "W", "W", "W", "W", "W", "W", "W", "W", "W", "W", "W", "W", "W", "W", "W", "W", "W", "W", "W", "W", "W", "W", "W", "W", "W", "W", "W", "W", "W", "W", "W", "W", "W", "W", "W", "W", "W", "W", "W", "W", "W", "W", "W", "W", "W", "W", "W", "W", "W", "W", "W", "W", "W", "W", "W", "W", "W", "W", "W", "W", "W", "W", "W", "W", "W", "W", "W", "W", "W", "W", "W", "W", "W", "W", "W", "W", "W", "W", "W", "W", "W", "W", "W", "W", "W", "W", "W", "W", "W", "W", "W", "W", "W", "W", "W", "W", "W", "W", "W", "W", "W", "W", "W", "W", "W", "W", "W", "W", "W", "W", "W", "W", "W", "W", "W", "W", "W", "W"], "cell": [[12.6752, 0.0, 0.0], [0.0, 12.6752, 0.0], [0.0, 0.0, 12.6752]], "positions": [[0.0, 0.0, 0.0], [1.5844, 1.5844, 1.5844], [0.0, 0.0, 3.1688], [1.5844, 1.5844, 4.7532], [0.0, 0.0, 6.3376], [1.5844, 1.5844, 7.922], [0.0, 0.0, 9.5064], [1.5844, 1.5844, 11.0908], [0.0, 3.1688, 0.0], [1.5844, 4.7532, 1.5844], [0.0, 3.1688, 3.1688], [1.5844, 4.7532, 4.7532], [0.0, 3.1688, 6.3376], [1.5844, 4.7532, 7.922], [0.0, 3.1688, 9.5064], [1.5844, 4.7532, 11.0908], [0.0, 6.3376, 0.0], [1.5844, 7.922, 1.5844], [0.0, 6.3376, 3.1688], [1.5844, 7.922, 4.7532], [0.0, 6.3376, 6.3376], [1.5844, 7.922, 7.922], [0.0, 6.3376, 9.5064], [1.5844, 7.922, 11.0908], [0.0, 9.5064, 0.0], [1.5844, 11.0908, 1.5844], [0.0, 9.5064, 3.1688], [1.5844, 11.0908, 4.7532], [0.0, 9.5064, 6.3376], [1.5844, 11.0908, 7.922], [0.0, 9.5064, 9.5064], [1.5844, 11.0908, 11.0908], [3.1688, 0.0, 0.0], [4.7532, 1.5844, 1.5844], [3.1688, 0.0, 3.1688], [4.7532, 1.5844, 4.7532], [3.1688, 0.0, 6.3376], [4.7532, 1.5844, 7.922], [3.1688, 0.0, 9.5064], [4.7532, 1.5844, 11.0908], [3.1688, 3.1688, 0.0], [4.7532, 4.7532, 1.5844], [3.1688, 3.1688, 3.1688], [4.7532, 4.7532, 4.7532], [3.1688, 3.1688, 6.3376], [4.7532, 4.7532, 7.922], [3.1688, 3.1688, 9.5064], [4.7532, 4.7532, 11.0908], [3.1688, 6.3376, 0.0], [4.7532, 7.922, 1.5844], [3.1688, 6.3376, 3.1688], [4.7532, 7.922, 4.7532], [3.1688, 6.3376, 6.3376], [4.7532, 7.922, 7.922], [3.1688, 6.3376, 9.5064], [4.7532, 7.922, 11.0908], [3.1688, 9.5064, 0.0], [4.7532, 11.0908, 1.5844], [3.1688, 9.5064, 3.1688], [4.7532, 11.0908, 4.7532], [3.1688, 9.5064, 6.3376], [4.7532, 11.0908, 7.922], [3.1688, 9.5064, 9.5064], [4.7532, 11.0908, 11.0908], [6.3376, 0.0, 0.0], [7.922, 1.5844, 1.5844], [6.3376, 0.0, 3.1688], [7.922, 1.5844, 4.7532], [6.3376, 0.0, 6.3376], [7.922, 1.5844, 7.922], [6.3376, 0.0, 9.5064], [7.922, 1.5844, 11.0908], [6.3376, 3.1688, 0.0], [7.922, 4.7532, 1.5844], [6.3376, 3.1688, 3.1688], [7.922, 4.7532, 4.7532], [6.3376, 3.1688, 6.3376], [7.922, 4.7532, 7.922], [6.3376, 3.1688, 9.5064], [7.922, 4.7532, 11.0908], [6.3376, 6.3376, 0.0], [7.922, 7.922, 1.5844], [6.3376, 6.3376, 3.1688], [7.922, 7.922, 4.7532], [6.3376, 6.3376, 6.3376], [7.922, 7.922, 7.922], [6.3376, 6.3376, 9.5064], [7.922, 7.922, 11.0908], [6.3376, 9.5064, 0.0], [7.922, 11.0908, 1.5844], [6.3376, 9.5064, 3.1688], [7.922, 11.0908, 4.7532], [6.3376, 9.5064, 6.3376], [7.922, 11.0908, 7.922], [6.3376, 9.5064, 9.5064], [7.922, 11.0908, 11.0908], [9.5064, 0.0, 0.0], [11.0908, 1.5844, 1.5844], [9.5064, 0.0, 3.1688], [11.0908, 1.5844, 4.7532], [9.5064, 0.0, 6.3376], [11.0908, 1.5844, 7.922], [9.5064, 0.0, 9.5064], [11.0908, 1.5844, 11.0908], [9.5064, 3.1688, 0.0], [11.0908, 4.7532, 1.5844], [9.5064, 3.1688, 3.1688], [11.0908, 4.7532, 4.7532], [9.5064, 3.1688, 6.3376], [11.0908, 4.7532, 7.922], [9.5064, 3.1688, 9.5064], [11.0908, 4.7532, 11.0908], [9.5064, 6.3376, 0.0], [11.0908, 7.922, 1.5844], [9.5064, 6.3376, 3.1688], [11.0908, 7.922, 4.7532], [9.5064, 6.3376, 6.3376], [11.0908, 7.922, 7.922], [9.5064, 6.3376, 9.5064], [11.0908, 7.922, 11.0908], [9.5064, 9.5064, 0.0], [11.0908, 11.0908, 1.5844], [9.5064, 9.5064, 3.1688], [11.0908, 11.0908, 4.7532], [9.5064, 9.5064, 6.3376], [11.0908, 11.0908, 7.922], [9.5064, 9.5064, 9.5064], [11.0908, 11.0908, 11.0908]]}, "relaxed_by_dft_angstrom": {"symbols": ["W", "W", "W", "W", "W", "W", "W", "W", "W", "W", "W", "W", "W", "W", "W", "W", "W", "W", "W", "W", "W", "W", "W", "W", "W", "W", "W", "W", "W", "W", "W", "W", "W", "W", "W", "W", "W", "W", "W", "W", "W", "W", "W", "W", "W", "W", "W", "W", "W", "W", "W", "W", "W", "W", "W", "W", "W", "W", "W", "W", "W", "W", "W", "W", "W", "W", "W", "W", "W", "W", "W", "W", "W", "W", "W", "W", "W", "W", "W", "W", "W", "W", "W", "W", "W", "W", "W", "W", "W", "W", "W", "W", "W", "W", "W", "W", "W", "W", "W", "W", "W", "W", "W", "W", "W", "W", "W", "W", "W", "W", "W", "W", "W", "W", "W", "W", "W", "W", "W", "W", "W", "W", "W", "W", "W", "W", "W", "W"], "cell": [[12.6752, 0.0, 0.0], [0.0, 12.6752, 0.0], [0.0, 0.0, 12.6752]], "positions": [[-0.0, -0.0, -0.0], [1.5844, 1.5844, 1.5844], [-0.0, -0.0, 3.1688], [1.5844, 1.5844, 4.7532], [-0.0, -0.0, 6.3376], [1.5844, 1.5844, 7.922], [-0.0, -0.0, 9.5064], [1.5844, 1.5844, 11.0908], [-0.0, 3.1688, -0.0], [1.5844, 4.7532, 1.5844], [-0.0, 3.1688, 3.1688], [1.5844, 4.7532, 4.7532], [-0.0, 3.1688, 6.3376], [1.5844, 4.7532, 7.922], [-0.0, 3.1688, 9.5064], [1.5844, 4.7532, 11.0908], [-0.0, 6.3376, -0.0], [1.5844, 7.922, 1.5844], [-0.0, 6.3376, 3.1688], [1.5844, 7.922, 4.7532], [-0.0, 6.3376, 6.3376], [1.5844, 7.922, 7.922], [-0.0, 6.3376, 9.5064], [1.5844, 7.922, 11.0908], [-0.0, 9.5064, -0.0], [1.5844, 11.0908, 1.5844], [-0.0, 9.5064, 3.1688], [1.5844, 11.0908, 4.7532], [-0.0, 9.5064, 6.3376], [1.5844, 11.0908, 7.922], [-0.0, 9.5064, 9.5064], [1.5844, 11.0908, 11.0908], [3.1688, -0.0, -0.0], [4.7532, 1.5844, 1.5844], [3.1688, -0.0, 3.1688], [4.7532, 1.5844, 4.7532], [3.1688, -0.0, 6.3376], [4.7532, 1.5844, 7.922], [3.1688, -0.0, 9.5064], [4.7532, 1.5844, 11.0908], [3.1688, 3.1688, -0.0], [4.7532, 4.7532, 1.5844], [3.1688, 3.1688, 3.1688], [4.7532, 4.7532, 4.7532], [3.1688, 3.1688, 6.3376], [4.7532, 4.7532, 7.922], [3.1688, 3.1688, 9.5064], [4.7532, 4.7532, 11.0908], [3.1688, 6.3376, -0.0], [4.7532, 7.922, 1.5844], [3.1688, 6.3376, 3.1688], [4.7532, 7.922, 4.7532], [3.1688, 6.3376, 6.3376], [4.7532, 7.922, 7.922], [3.1688, 6.3376, 9.5064], [4.7532, 7.922, 11.0908], [3.1688, 9.5064, -0.0], [4.7532, 11.0908, 1.5844], [3.1688, 9.5064, 3.1688], [4.7532, 11.0908, 4.7532], [3.1688, 9.5064, 6.3376], [4.7532, 11.0908, 7.922], [3.1688, 9.5064, 9.5064], [4.7532, 11.0908, 11.0908], [6.3376, -0.0, -0.0], [7.922, 1.5844, 1.5844], [6.3376, -0.0, 3.1688], [7.922, 1.5844, 4.7532], [6.3376, -0.0, 6.3376], [7.922, 1.5844, 7.922], [6.3376, -0.0, 9.5064], [7.922, 1.5844, 11.0908], [6.3376, 3.1688, -0.0], [7.922, 4.7532, 1.5844], [6.3376, 3.1688, 3.1688], [7.922, 4.7532, 4.7532], [6.3376, 3.1688, 6.3376], [7.922, 4.7532, 7.922], [6.3376, 3.1688, 9.5064], [7.922, 4.7532, 11.0908], [6.3376, 6.3376, -0.0], [7.922, 7.922, 1.5844], [6.3376, 6.3376, 3.1688], [7.922, 7.922, 4.7532], [6.3376, 6.3376, 6.3376], [7.922, 7.922, 7.922], [6.3376, 6.3376, 9.5064], [7.922, 7.922, 11.0908], [6.3376, 9.5064, -0.0], [7.922, 11.0908, 1.5844], [6.3376, 9.5064, 3.1688], [7.922, 11.0908, 4.7532], [6.3376, 9.5064, 6.3376], [7.922, 11.0908, 7.922], [6.3376, 9.5064, 9.5064], [7.922, 11.0908, 11.0908], [9.5064, -0.0, -0.0], [11.0908, 1.5844, 1.5844], [9.5064, -0.0, 3.1688], [11.0908, 1.5844, 4.7532], [9.5064, -0.0, 6.3376], [11.0908, 1.5844, 7.922], [9.5064, -0.0, 9.5064], [11.0908, 1.5844, 11.0908], [9.5064, 3.1688, -0.0], [11.0908, 4.7532, 1.5844], [9.5064, 3.1688, 3.1688], [11.0908, 4.7532, 4.7532], [9.5064, 3.1688, 6.3376], [11.0908, 4.7532, 7.922], [9.5064, 3.1688, 9.5064], [11.0908, 4.7532, 11.0908], [9.5064, 6.3376, -0.0], [11.0908, 7.922, 1.5844], [9.5064, 6.3376, 3.1688], [11.0908, 7.922, 4.7532], [9.5064, 6.3376, 6.3376], [11.0908, 7.922, 7.922], [9.5064, 6.3376, 9.5064], [11.0908, 7.922, 11.0908], [9.5064, 9.5064, -0.0], [11.0908, 11.0908, 1.5844], [9.5064, 9.5064, 3.1688], [11.0908, 11.0908, 4.7532], [9.5064, 9.5064, 6.3376], [11.0908, 11.0908, 7.922], [9.5064, 9.5064, 9.5064], [11.0908, 11.0908, 11.0908]]}}, {"cell": "grain with one Al", "site": "in place of one W, 14 neighbours at 2.77–3.13 Å and the next at 4.48", "energy_from_the_grain_eV": 0.0, "k_mesh": [6, 6, 6], "energy_eV": -1320997.168496244, "stress_GPa": [[0.2555, -0.0, -0.0], [-0.0, 0.2555, -0.0], [-0.0, -0.0, 0.2555]], "total_site_moment_bohr_magnetons": 0.0, "start_made_by": "relaxation in the learned potential PET-OMat", "start_angstrom": {"symbols": ["Al", "W", "W", "W", "W", "W", "W", "W", "W", "W", "W", "W", "W", "W", "W", "W", "W", "W", "W", "W", "W", "W", "W", "W", "W", "W", "W", "W", "W", "W", "W", "W", "W", "W", "W", "W", "W", "W", "W", "W", "W", "W", "W", "W", "W", "W", "W", "W", "W", "W", "W", "W", "W", "W", "W", "W", "W", "W", "W", "W", "W", "W", "W", "W", "W", "W", "W", "W", "W", "W", "W", "W", "W", "W", "W", "W", "W", "W", "W", "W", "W", "W", "W", "W", "W", "W", "W", "W", "W", "W", "W", "W", "W", "W", "W", "W", "W", "W", "W", "W", "W", "W", "W", "W", "W", "W", "W", "W", "W", "W", "W", "W", "W", "W", "W", "W", "W", "W", "W", "W", "W", "W", "W", "W", "W", "W", "W", "W"], "cell": [[12.6752, 0.0, 0.0], [0.0, 12.6752, 0.0], [0.0, 0.0, 12.6752]], "positions": [[0.000457, 0.001355, 0.004553], [1.596038, 1.596936, 1.600133], [0.000457, 0.001355, 3.138538], [1.583847, 1.584745, 4.760672], [0.000457, 0.001355, 6.342153], [1.583847, 1.584745, 7.923634], [0.000457, 0.001355, 9.545767], [1.596038, 1.596936, 11.084172], [0.000457, 3.135341, 0.004553], [1.583847, 4.757474, 1.587942], [0.000457, 3.169133, 3.172331], [1.584096, 4.753549, 4.756747], [0.000457, 3.168655, 6.342153], [1.584096, 4.753549, 7.927559], [0.000457, 3.169133, 9.511975], [1.583847, 4.757474, 11.096363], [0.000457, 6.338955, 0.004553], [1.583847, 7.920436, 1.587942], [0.000457, 6.338955, 3.171852], [1.584096, 7.924361, 4.756747], [0.000457, 6.338955, 6.342153], [1.584096, 7.924361, 7.927559], [0.000457, 6.338955, 9.512453], [1.583847, 7.920436, 11.096363], [0.000457, 9.54257, 0.004553], [1.596038, 11.080975, 1.600133], [0.000457, 9.508778, 3.172331], [1.583847, 11.093166, 4.760672], [0.000457, 9.509256, 6.342153], [1.583847, 11.093166, 7.923634], [0.000457, 9.508778, 9.511975], [1.596038, 11.080975, 11.084172], [3.134442, 0.001355, 0.004553], [4.756576, 1.584745, 1.587942], [3.168235, 0.001355, 3.172331], [4.752651, 1.584995, 4.756747], [3.167757, 0.001355, 6.342153], [4.752651, 1.584995, 7.927559], [3.168235, 0.001355, 9.511975], [4.756576, 1.584745, 11.096363], [3.168235, 3.169133, 0.004553], [4.752651, 4.753549, 1.588192], [3.165973, 3.166871, 3.170068], [4.753931, 4.754829, 4.758027], [3.168293, 3.169191, 6.342153], [4.753931, 4.754829, 7.926279], [3.165973, 3.166871, 9.514237], [4.752651, 4.753549, 11.096114], [3.167757, 6.338955, 0.004553], [4.752651, 7.924361, 1.588192], [3.168293, 6.338955, 3.172388], [4.753931, 7.923081, 4.758027], [3.170001, 6.338955, 6.342153], [4.753931, 7.923081, 7.926279], [3.168293, 6.338955, 9.511917], [4.752651, 7.924361, 11.096114], [3.168235, 9.508778, 0.004553], [4.756576, 11.093166, 1.587942], [3.165973, 9.51104, 3.170068], [4.752651, 11.092916, 4.756747], [3.168293, 9.50872, 6.342153], [4.752651, 11.092916, 7.927559], [3.165973, 9.51104, 9.514237], [4.756576, 11.093166, 11.096363], [6.338057, 0.001355, 0.004553], [7.919538, 1.584745, 1.587942], [6.338057, 0.001355, 3.171852], [7.923463, 1.584995, 4.756747], [6.338057, 0.001355, 6.342153], [7.923463, 1.584995, 7.927559], [6.338057, 0.001355, 9.512453], [7.919538, 1.584745, 11.096363], [6.338057, 3.168655, 0.004553], [7.923463, 4.753549, 1.588192], [6.338057, 3.169191, 3.172388], [7.922183, 4.754829, 4.758027], [6.338057, 3.170899, 6.342153], [7.922183, 4.754829, 7.926279], [6.338057, 3.169191, 9.511917], [7.923463, 4.753549, 11.096114], [6.338057, 6.338955, 0.004553], [7.923463, 7.924361, 1.588192], [6.338057, 6.338955, 3.174096], [7.922183, 7.923081, 4.758027], [6.338057, 6.338955, 6.342153], [7.922183, 7.923081, 7.926279], [6.338057, 6.338955, 9.510209], [7.923463, 7.924361, 11.096114], [6.338057, 9.509256, 0.004553], [7.919538, 11.093166, 1.587942], [6.338057, 9.50872, 3.172388], [7.923463, 11.092916, 4.756747], [6.338057, 9.507012, 6.342153], [7.923463, 11.092916, 7.927559], [6.338057, 9.50872, 9.511917], [7.919538, 11.093166, 11.096363], [9.541672, 0.001355, 0.004553], [11.080077, 1.596936, 1.600133], [9.507879, 0.001355, 3.172331], [11.092267, 1.584745, 4.760672], [9.508358, 0.001355, 6.342153], [11.092267, 1.584745, 7.923634], [9.507879, 0.001355, 9.511975], [11.080077, 1.596936, 11.084172], [9.507879, 3.169133, 0.004553], [11.092267, 4.757474, 1.587942], [9.510142, 3.166871, 3.170068], [11.092018, 4.753549, 4.756747], [9.507822, 3.169191, 6.342153], [11.092018, 4.753549, 7.927559], [9.510142, 3.166871, 9.514237], [11.092267, 4.757474, 11.096363], [9.508358, 6.338955, 0.004553], [11.092267, 7.920436, 1.587942], [9.507822, 6.338955, 3.172388], [11.092018, 7.924361, 4.756747], [9.506113, 6.338955, 6.342153], [11.092018, 7.924361, 7.927559], [9.507822, 6.338955, 9.511917], [11.092267, 7.920436, 11.096363], [9.507879, 9.508778, 0.004553], [11.080077, 11.080975, 1.600133], [9.510142, 9.51104, 3.170068], [11.092267, 11.093166, 4.760672], [9.507822, 9.50872, 6.342153], [11.092267, 11.093166, 7.923634], [9.510142, 9.51104, 9.514237], [11.080077, 11.080975, 11.084172]]}, "relaxed_by_dft_angstrom": {"symbols": ["Al", "W", "W", "W", "W", "W", "W", "W", "W", "W", "W", "W", "W", "W", "W", "W", "W", "W", "W", "W", "W", "W", "W", "W", "W", "W", "W", "W", "W", "W", "W", "W", "W", "W", "W", "W", "W", "W", "W", "W", "W", "W", "W", "W", "W", "W", "W", "W", "W", "W", "W", "W", "W", "W", "W", "W", "W", "W", "W", "W", "W", "W", "W", "W", "W", "W", "W", "W", "W", "W", "W", "W", "W", "W", "W", "W", "W", "W", "W", "W", "W", "W", "W", "W", "W", "W", "W", "W", "W", "W", "W", "W", "W", "W", "W", "W", "W", "W", "W", "W", "W", "W", "W", "W", "W", "W", "W", "W", "W", "W", "W", "W", "W", "W", "W", "W", "W", "W", "W", "W", "W", "W", "W", "W", "W", "W", "W", "W"], "cell": [[12.6752, 0.0, 0.0], [0.0, 12.6752, 0.0], [0.0, 0.0, 12.6752]], "positions": [[0.000457, 0.001355, 0.004553], [1.599705, 1.600603, 1.603801], [0.000457, 0.001355, 3.138441], [1.583826, 1.584724, 4.761179], [0.000457, 0.001355, 6.342153], [1.583826, 1.584724, 7.923127], [0.000457, 0.001355, 9.545865], [1.599705, 1.600603, 11.080505], [0.000457, 3.135243, 0.004553], [1.583826, 4.757981, 1.587921], [0.000457, 3.172146, 3.175344], [1.584595, 4.75344, 4.756638], [0.000457, 3.169182, 6.342153], [1.584595, 4.75344, 7.927668], [0.000457, 3.172146, 9.508962], [1.583826, 4.757981, 11.096384], [0.000457, 6.338955, 0.004553], [1.583826, 7.91993, 1.587921], [0.000457, 6.338955, 3.17238], [1.584595, 7.92447, 4.756638], [0.000457, 6.338955, 6.342153], [1.584595, 7.92447, 7.927668], [0.000457, 6.338955, 9.511926], [1.583826, 7.91993, 11.096384], [0.000457, 9.542667, 0.004553], [1.599705, 11.077307, 1.603801], [0.000457, 9.505764, 3.175344], [1.583826, 11.093187, 4.761179], [0.000457, 9.508728, 6.342153], [1.583826, 11.093187, 7.923127], [0.000457, 9.505764, 9.508962], [1.599705, 11.077307, 11.080505], [3.134345, 0.001355, 0.004553], [4.757083, 1.584724, 1.587921], [3.171248, 0.001355, 3.175344], [4.752542, 1.585493, 4.756638], [3.168284, 0.001355, 6.342153], [4.752542, 1.585493, 7.927668], [3.171248, 0.001355, 9.508962], [4.757083, 1.584724, 11.096384], [3.171248, 3.172146, 0.004553], [4.752542, 4.75344, 1.588691], [3.167256, 3.168154, 3.171352], [4.753637, 4.754535, 4.757733], [3.167611, 3.168509, 6.342153], [4.753637, 4.754535, 7.926573], [3.167256, 3.168154, 9.512954], [4.752542, 4.75344, 11.095615], [3.168284, 6.338955, 0.004553], [4.752542, 7.92447, 1.588691], [3.167611, 6.338955, 3.171706], [4.753637, 7.923375, 4.757733], [3.172663, 6.338955, 6.342153], [4.753637, 7.923375, 7.926573], [3.167611, 6.338955, 9.512599], [4.752542, 7.92447, 11.095615], [3.171248, 9.505764, 0.004553], [4.757083, 11.093187, 1.587921], [3.167256, 9.509756, 3.171352], [4.752542, 11.092417, 4.756638], [3.167611, 9.509402, 6.342153], [4.752542, 11.092417, 7.927668], [3.167256, 9.509756, 9.512954], [4.757083, 11.093187, 11.096384], [6.338057, 0.001355, 0.004553], [7.919031, 1.584724, 1.587921], [6.338057, 0.001355, 3.17238], [7.923572, 1.585493, 4.756638], [6.338057, 0.001355, 6.342153], [7.923572, 1.585493, 7.927668], [6.338057, 0.001355, 9.511926], [7.919031, 1.584724, 11.096384], [6.338057, 3.169182, 0.004553], [7.923572, 4.75344, 1.588691], [6.338057, 3.168509, 3.171706], [7.922477, 4.754535, 4.757733], [6.338057, 3.173561, 6.342153], [7.922477, 4.754535, 7.926573], [6.338057, 3.168509, 9.512599], [7.923572, 4.75344, 11.095615], [6.338057, 6.338955, 0.004553], [7.923572, 7.92447, 1.588691], [6.338057, 6.338955, 3.176758], [7.922477, 7.923375, 4.757733], [6.338057, 6.338955, 6.342153], [7.922477, 7.923375, 7.926573], [6.338057, 6.338955, 9.507547], [7.923572, 7.92447, 11.095615], [6.338057, 9.508728, 0.004553], [7.919031, 11.093187, 1.587921], [6.338057, 9.509402, 3.171706], [7.923572, 11.092417, 4.756638], [6.338057, 9.50435, 6.342153], [7.923572, 11.092417, 7.927668], [6.338057, 9.509402, 9.512599], [7.919031, 11.093187, 11.096384], [9.541769, 0.001355, 0.004553], [11.076409, 1.600603, 1.603801], [9.504866, 0.001355, 3.175344], [11.092288, 1.584724, 4.761179], [9.50783, 0.001355, 6.342153], [11.092288, 1.584724, 7.923127], [9.504866, 0.001355, 9.508962], [11.076409, 1.600603, 11.080505], [9.504866, 3.172146, 0.004553], [11.092288, 4.757981, 1.587921], [9.508858, 3.168154, 3.171352], [11.091519, 4.75344, 4.756638], [9.508504, 3.168509, 6.342153], [11.091519, 4.75344, 7.927668], [9.508858, 3.168154, 9.512954], [11.092288, 4.757981, 11.096384], [9.50783, 6.338955, 0.004553], [11.092288, 7.91993, 1.587921], [9.508504, 6.338955, 3.171706], [11.091519, 7.92447, 4.756638], [9.503451, 6.338955, 6.342153], [11.091519, 7.92447, 7.927668], [9.508504, 6.338955, 9.512599], [11.092288, 7.91993, 11.096384], [9.504866, 9.505764, 0.004553], [11.076409, 11.077307, 1.603801], [9.508858, 9.509756, 3.171352], [11.092288, 11.093187, 4.761179], [9.508504, 9.509402, 6.342153], [11.092288, 11.093187, 7.923127], [9.508858, 9.509756, 9.512954], [11.076409, 11.077307, 11.080505]]}}, {"cell": "clean Σ3(111) tilt boundary", "k_mesh": [5, 5, 2], "energy_eV": -998118.0298213629, "stress_GPa": [[3.2011, 0.0045, -0.0], [0.0045, 3.2063, 0.0], [-0.0, 0.0, 0.6049]], "total_site_moment_bohr_magnetons": 0.0, "start_made_by": "relaxation in the learned potential PET-OMat", "start_angstrom": {"symbols": ["W", "W", "W", "W", "W", "W", "W", "W", "W", "W", "W", "W", "W", "W", "W", "W", "W", "W", "W", "W", "W", "W", "W", "W", "W", "W", "W", "W", "W", "W", "W", "W", "W", "W", "W", "W", "W", "W", "W", "W", "W", "W", "W", "W", "W", "W", "W", "W", "W", "W", "W", "W", "W", "W", "W", "W", "W", "W", "W", "W", "W", "W", "W", "W", "W", "W", "W", "W", "W", "W", "W", "W", "W", "W", "W", "W", "W", "W", "W", "W", "W", "W", "W", "W", "W", "W", "W", "W", "W", "W", "W", "W", "W", "W", "W", "W"], "cell": [[8.96272, -0.0, -0.0], [4.48136, 7.761943, -0.0], [-2.24068, 1.293657, 22.683283]], "positions": [[3.373783, 1.951391, 17.48035], [5.614534, 3.245007, 18.725477], [7.855053, 4.538757, 19.48855], [3.374066, 1.951228, 20.377689], [5.614447, 3.245057, 21.345914], [7.854928, 4.538829, 22.229298], [1.132801, 0.657908, 0.478503], [3.373283, 1.95168, 1.361887], [5.613664, 3.245509, 2.330112], [1.132676, 0.65798, 3.219251], [3.373195, 1.95173, 3.982324], [5.613946, 3.245346, 5.227451], [5.614208, 3.245195, 16.236951], [3.373164, 4.539063, 15.473301], [3.37325, 1.951699, 14.583852], [5.613972, 3.245331, 13.614098], [3.37338, 4.538938, 12.741907], [3.373524, 1.95154, 11.819066], [5.614205, 3.245197, 10.888735], [1.132989, 0.657799, 9.965894], [3.373757, 1.951406, 9.093703], [5.614479, 3.245039, 8.123949], [1.133206, 0.657674, 7.2345], [3.373521, 1.951542, 6.47085], [5.614463, 5.832362, 17.48035], [7.855214, 7.125979, 18.725477], [10.095733, 8.419729, 19.48855], [5.614745, 5.832199, 20.377689], [7.855127, 7.126029, 21.345914], [10.095608, 8.419801, 22.229298], [3.373481, 4.538879, 0.478503], [5.613963, 5.832651, 1.361887], [7.854344, 7.126481, 2.330112], [3.373356, 4.538952, 3.219251], [5.613875, 5.832702, 3.982324], [7.854626, 7.126318, 5.227451], [7.854888, 7.126167, 16.236951], [5.613844, 8.420034, 15.473301], [5.61393, 5.83267, 14.583852], [7.854652, 7.126303, 13.614098], [5.61406, 8.419909, 12.741907], [5.614204, 5.832512, 11.819066], [7.854885, 7.126169, 10.888735], [3.373669, 4.538771, 9.965894], [5.614437, 5.832377, 9.093703], [7.855159, 7.12601, 8.123949], [3.373886, 4.538646, 7.2345], [5.614201, 5.832514, 6.47085], [-1.107577, 1.951391, 17.48035], [1.133174, 3.245007, 18.725477], [3.373693, 4.538757, 19.48855], [-1.107294, 1.951228, 20.377689], [1.133087, 3.245057, 21.345914], [3.373568, 4.538829, 22.229298], [5.614161, 0.657908, 0.478503], [7.854642, 1.95168, 1.361887], [10.095024, 3.245509, 2.330112], [5.614036, 0.65798, 3.219251], [7.854555, 1.95173, 3.982324], [10.095306, 3.245346, 5.227451], [1.132848, 3.245195, 16.236951], [7.854524, 4.539063, 15.473301], [7.85461, 1.951699, 14.583852], [1.132612, 3.245331, 13.614098], [7.85474, 4.538938, 12.741907], [7.854884, 1.95154, 11.819066], [1.132845, 3.245197, 10.888735], [5.614349, 0.657799, 9.965894], [7.855117, 1.951406, 9.093703], [1.133119, 3.245039, 8.123949], [5.614566, 0.657674, 7.2345], [7.854881, 1.951542, 6.47085], [1.133103, 5.832362, 17.48035], [3.373854, 7.125979, 18.725477], [5.614373, 8.419729, 19.48855], [1.133386, 5.832199, 20.377689], [3.373767, 7.126029, 21.345914], [5.614248, 8.419801, 22.229298], [7.854841, 4.538879, 0.478503], [10.095322, 5.832651, 1.361887], [12.335704, 7.126481, 2.330112], [7.854716, 4.538952, 3.219251], [10.095235, 5.832702, 3.982324], [12.335986, 7.126318, 5.227451], [3.373528, 7.126167, 16.236951], [10.095204, 8.420034, 15.473301], [10.09529, 5.83267, 14.583852], [3.373292, 7.126303, 13.614098], [10.09542, 8.419909, 12.741907], [10.095564, 5.832512, 11.819066], [3.373525, 7.126169, 10.888735], [7.855029, 4.538771, 9.965894], [10.095797, 5.832377, 9.093703], [3.373799, 7.12601, 8.123949], [7.855245, 4.538646, 7.2345], [10.095561, 5.832514, 6.47085]]}, "relaxed_by_dft_angstrom": {"symbols": ["W", "W", "W", "W", "W", "W", "W", "W", "W", "W", "W", "W", "W", "W", "W", "W", "W", "W", "W", "W", "W", "W", "W", "W", "W", "W", "W", "W", "W", "W", "W", "W", "W", "W", "W", "W", "W", "W", "W", "W", "W", "W", "W", "W", "W", "W", "W", "W", "W", "W", "W", "W", "W", "W", "W", "W", "W", "W", "W", "W", "W", "W", "W", "W", "W", "W", "W", "W", "W", "W", "W", "W", "W", "W", "W", "W", "W", "W", "W", "W", "W", "W", "W", "W", "W", "W", "W", "W", "W", "W", "W", "W", "W", "W", "W", "W"], "cell": [[8.96272, 0.0, 0.0], [4.48136, 7.761943, 0.0], [-2.24068, 1.293657, 22.683283]], "positions": [[3.37345, 1.951583, 17.48807], [5.614173, 3.245215, 18.728719], [7.8549, 4.538845, 19.471028], [3.373553, 1.951524, 20.388191], [5.614162, 3.245222, 21.335154], [7.854886, 4.538853, 22.244527], [1.132843, 0.657884, 0.463274], [3.373567, 1.951516, 1.372647], [5.614177, 3.245213, 2.31961], [1.132829, 0.657892, 3.236773], [3.373556, 1.951522, 3.979082], [5.61428, 3.245154, 5.219731], [5.614155, 3.245226, 16.237531], [3.373458, 4.538893, 15.479676], [3.373469, 1.951572, 14.577424], [5.614112, 3.245251, 13.626086], [3.373487, 4.538876, 12.730171], [3.373558, 1.951521, 11.828872], [5.614171, 3.245217, 10.878929], [1.132883, 0.657861, 9.97763], [3.373617, 1.951486, 9.081715], [5.614261, 3.245165, 8.130377], [1.132911, 0.657844, 7.228125], [3.373575, 1.951511, 6.47027], [5.61413, 5.832555, 17.48807], [7.854853, 7.126187, 18.728719], [10.09558, 8.419817, 19.471028], [5.614233, 5.832495, 20.388191], [7.854842, 7.126193, 21.335154], [10.095566, 8.419825, 22.244527], [3.373523, 4.538855, 0.463274], [5.614247, 5.832487, 1.372647], [7.854857, 7.126185, 2.31961], [3.373509, 4.538863, 3.236773], [5.614236, 5.832494, 3.979082], [7.85496, 7.126125, 5.219731], [7.854835, 7.126198, 16.237531], [5.614138, 8.419864, 15.479676], [5.614149, 5.832544, 14.577424], [7.854792, 7.126222, 13.626086], [5.614167, 8.419848, 12.730171], [5.614238, 5.832492, 11.828872], [7.854851, 7.126188, 10.878929], [3.373563, 4.538832, 9.97763], [5.614297, 5.832458, 9.081715], [7.854941, 7.126136, 8.130377], [3.373591, 4.538816, 7.228125], [5.614255, 5.832483, 6.47027], [-1.10791, 1.951583, 17.48807], [1.132813, 3.245215, 18.728719], [3.37354, 4.538845, 19.471028], [-1.107807, 1.951524, 20.388191], [1.132802, 3.245222, 21.335154], [3.373526, 4.538853, 22.244527], [5.614203, 0.657884, 0.463274], [7.854927, 1.951516, 1.372647], [10.095537, 3.245213, 2.31961], [5.614189, 0.657892, 3.236773], [7.854916, 1.951522, 3.979082], [10.09564, 3.245154, 5.219731], [1.132795, 3.245226, 16.237531], [7.854818, 4.538893, 15.479676], [7.854829, 1.951572, 14.577424], [1.132752, 3.245251, 13.626086], [7.854847, 4.538876, 12.730171], [7.854918, 1.951521, 11.828872], [1.132811, 3.245217, 10.878929], [5.614243, 0.657861, 9.97763], [7.854977, 1.951486, 9.081715], [1.132901, 3.245165, 8.130377], [5.614271, 0.657844, 7.228125], [7.854935, 1.951511, 6.47027], [1.13277, 5.832555, 17.48807], [3.373493, 7.126187, 18.728719], [5.61422, 8.419817, 19.471028], [1.132873, 5.832495, 20.388191], [3.373482, 7.126193, 21.335154], [5.614206, 8.419825, 22.244527], [7.854883, 4.538855, 0.463274], [10.095607, 5.832487, 1.372647], [12.336217, 7.126185, 2.31961], [7.854869, 4.538863, 3.236773], [10.095596, 5.832494, 3.979082], [12.33632, 7.126125, 5.219731], [3.373475, 7.126198, 16.237531], [10.095498, 8.419864, 15.479676], [10.095509, 5.832544, 14.577424], [3.373432, 7.126222, 13.626086], [10.095527, 8.419848, 12.730171], [10.095598, 5.832492, 11.828872], [3.373491, 7.126188, 10.878929], [7.854923, 4.538832, 9.97763], [10.095657, 5.832458, 9.081715], [3.373581, 7.126136, 8.130377], [7.854951, 4.538816, 7.228125], [10.095615, 5.832483, 6.47027]]}}, {"cell": "Σ3(111) tilt boundary with one Al", "site": "in place of one W, 0.1 Å from site 1, with like sites only 2.49 Å apart, 11 neighbours at 2.48–2.96 Å and the next at 4.22", "energy_from_the_grain_eV": -0.397, "k_mesh": [5, 5, 2], "energy_eV": -988261.6282545675, "stress_GPa": [[3.5535, 0.0043, 0.0005], [0.0043, 3.5585, -0.0003], [0.0005, -0.0003, 1.1942]], "total_site_moment_bohr_magnetons": 0.0, "start_made_by": "relaxation in the learned potential PET-OMat", "start_angstrom": {"symbols": ["W", "Al", "W", "W", "W", "W", "W", "W", "W", "W", "W", "W", "W", "W", "W", "W", "W", "W", "W", "W", "W", "W", "W", "W", "W", "W", "W", "W", "W", "W", "W", "W", "W", "W", "W", "W", "W", "W", "W", "W", "W", "W", "W", "W", "W", "W", "W", "W", "W", "W", "W", "W", "W", "W", "W", "W", "W", "W", "W", "W", "W", "W", "W", "W", "W", "W", "W", "W", "W", "W", "W", "W", "W", "W", "W", "W", "W", "W", "W", "W", "W", "W", "W", "W", "W", "W", "W", "W", "W", "W", "W", "W", "W", "W", "W", "W"], "cell": [[8.96272, 0.0, 0.0], [4.48136, 7.761943, 0.0], [-2.24068, 1.293657, 22.683283]], "positions": [[3.370984, 1.952724, 17.472143], [5.616199, 3.248487, 18.827772], [7.878373, 4.556122, 19.461535], [3.406277, 1.974315, 20.354468], [5.614613, 3.249404, 21.366099], [7.858872, 4.544719, 22.23346], [1.136367, 0.660291, 0.461005], [3.374147, 1.952006, 1.366202], [5.614422, 3.249513, 2.314582], [1.13219, 0.662703, 3.231808], [3.374557, 1.955774, 3.978745], [5.615181, 3.249075, 5.222219], [5.615084, 3.249132, 16.344311], [3.387804, 4.535051, 15.509508], [3.380485, 1.959082, 14.591884], [5.615057, 3.249147, 13.664889], [3.377511, 4.540994, 12.745639], [3.377257, 1.956695, 11.842847], [5.615376, 3.248962, 10.894678], [1.134247, 0.661515, 9.987442], [3.374939, 1.955568, 9.089944], [5.615105, 3.24912, 8.141124], [1.133682, 0.66184, 7.235348], [3.374285, 1.955751, 6.473751], [5.615755, 5.840782, 17.472143], [7.858943, 7.128268, 18.729751], [10.0962, 8.397512, 19.461535], [5.614704, 5.799422, 20.354468], [7.848638, 7.134216, 21.333062], [10.096325, 8.420102, 22.23346], [3.374418, 4.54278, 0.453827], [5.617959, 5.838402, 1.366202], [7.855819, 7.130072, 2.319013], [3.374266, 4.542867, 3.231677], [5.614901, 5.836163, 3.978745], [7.856353, 7.129762, 5.222331], [7.85057, 7.133102, 16.243701], [5.615196, 8.423695, 15.483293], [5.614999, 5.829375, 14.591884], [7.85758, 7.129054, 13.63761], [5.615439, 8.423555, 12.740577], [5.615453, 5.833363, 11.842847], [7.85637, 7.129753, 10.889695], [3.37523, 4.542311, 9.989577], [5.61527, 5.835934, 9.089944], [7.855968, 7.129985, 8.139171], [3.374112, 4.542957, 7.235339], [5.614785, 5.83641, 6.473751], [-1.102709, 1.953021, 17.472976], [1.133765, 3.252495, 18.729431], [3.351351, 4.556097, 19.460311], [-1.139045, 1.974001, 20.354353], [1.133592, 3.241427, 21.333028], [3.371289, 4.544586, 22.233469], [5.612428, 0.660253, 0.461241], [7.855538, 1.955605, 1.371394], [10.097171, 3.249542, 2.314717], [5.616256, 0.662774, 3.231852], [7.85602, 1.955326, 3.98539], [10.097545, 3.249032, 5.22221], [1.133219, 3.243604, 16.243679], [7.842383, 4.535357, 15.508266], [7.849854, 1.958886, 14.592086], [1.133908, 3.251037, 13.637703], [7.853281, 4.541028, 12.745419], [7.853822, 1.956596, 11.843244], [1.134203, 3.249267, 10.889761], [5.615267, 0.662089, 9.989553], [7.8556, 1.955567, 9.091711], [1.133905, 3.249277, 8.139418], [5.614519, 0.661876, 7.235601], [7.855121, 1.955845, 6.477803], [1.134113, 5.836221, 17.467724], [3.371512, 7.128385, 18.729431], [5.615005, 8.423805, 19.463988], [1.133728, 5.836442, 20.381786], [3.381011, 7.134068, 21.333028], [5.614982, 8.423819, 22.216389], [7.85579, 4.54587, 0.461241], [10.093053, 5.838404, 1.366133], [12.337131, 7.129268, 2.314717], [7.855521, 4.541294, 3.231852], [10.097101, 5.836067, 3.978666], [12.337761, 7.129199, 5.22221], [3.378938, 7.133304, 16.243679], [10.096189, 8.439064, 15.508266], [10.096789, 5.836247, 14.592007], [3.372847, 7.128991, 13.637703], [10.096726, 8.42679, 12.745419], [10.096954, 5.83615, 11.841488], [3.374526, 7.12962, 10.889761], [7.85562, 4.542493, 9.989553], [10.096673, 5.836313, 9.089957], [3.374369, 7.129873, 8.139418], [7.855429, 4.543247, 7.235601], [10.095977, 5.836715, 6.473574]]}, "relaxed_by_dft_angstrom": {"symbols": ["W", "Al", "W", "W", "W", "W", "W", "W", "W", "W", "W", "W", "W", "W", "W", "W", "W", "W", "W", "W", "W", "W", "W", "W", "W", "W", "W", "W", "W", "W", "W", "W", "W", "W", "W", "W", "W", "W", "W", "W", "W", "W", "W", "W", "W", "W", "W", "W", "W", "W", "W", "W", "W", "W", "W", "W", "W", "W", "W", "W", "W", "W", "W", "W", "W", "W", "W", "W", "W", "W", "W", "W", "W", "W", "W", "W", "W", "W", "W", "W", "W", "W", "W", "W", "W", "W", "W", "W", "W", "W", "W", "W", "W", "W", "W", "W"], "cell": [[8.96272, 0.0, 0.0], [4.48136, 7.761943, 0.0], [-2.24068, 1.293657, 22.683283]], "positions": [[3.38135, 1.959575, 17.460301], [5.614743, 3.249328, 18.845451], [7.87961, 4.556566, 19.473624], [3.402057, 1.971411, 20.345524], [5.615073, 3.249137, 21.385042], [7.85826, 4.54436, 22.240049], [1.136067, 0.660464, 0.46365], [3.374369, 1.952536, 1.365346], [5.613689, 3.249937, 2.318451], [1.132209, 0.662691, 3.222196], [3.3743, 1.954162, 3.977032], [5.614997, 3.249181, 5.229336], [5.615221, 3.249052, 16.367359], [3.376026, 4.541852, 15.50421], [3.379219, 1.95799, 14.593966], [5.615246, 3.249037, 13.664044], [3.379985, 4.539566, 12.743019], [3.378229, 1.957394, 11.842912], [5.614763, 3.249316, 10.896982], [1.134129, 0.661583, 9.987141], [3.374987, 1.955608, 9.089863], [5.615412, 3.248941, 8.142418], [1.134038, 0.661636, 7.23647], [3.37499, 1.955152, 6.472047], [5.615006, 5.828379, 17.460301], [7.87123, 7.121173, 18.724568], [10.096435, 8.396219, 19.473624], [5.615108, 5.804528, 20.345524], [7.842451, 7.137789, 21.331332], [10.096331, 8.420813, 22.240049], [3.374417, 4.542781, 0.456508], [5.617611, 5.837945, 1.365346], [7.855635, 7.130177, 2.313883], [3.374439, 4.542768, 3.22976], [5.616169, 5.837191, 3.977032], [7.855762, 7.130104, 5.228482], [7.850377, 7.133212, 16.240144], [5.61515, 8.423722, 15.47989], [5.615313, 5.831017, 14.593966], [7.856625, 7.129605, 13.635502], [5.615125, 8.423736, 12.740979], [5.615334, 5.832172, 11.842912], [7.856751, 7.129532, 10.890237], [3.374151, 4.542935, 9.988781], [5.61526, 5.835873, 9.089863], [7.855464, 7.130276, 8.1393], [3.375094, 4.54239, 7.23602], [5.615656, 5.836099, 6.472047], [-1.113759, 1.959401, 17.459996], [1.133757, 3.267209, 18.724661], [3.350413, 4.556639, 19.474203], [-1.134591, 1.971429, 20.345365], [1.133673, 3.233897, 21.331203], [3.371857, 4.544259, 22.240088], [5.612751, 0.660586, 0.463826], [7.855878, 1.955408, 1.371544], [10.09771, 3.249801, 2.31799], [5.616621, 0.662848, 3.222652], [7.855914, 1.955387, 3.985558], [10.096574, 3.249096, 5.228359], [1.134021, 3.242603, 16.240248], [7.854477, 4.541916, 15.504329], [7.851178, 1.958122, 14.594147], [1.133792, 3.249959, 13.635444], [7.850436, 4.539465, 12.742813], [7.85222, 1.95752, 11.843216], [1.134195, 3.250297, 10.890201], [5.614993, 0.661094, 9.988934], [7.855519, 1.955615, 9.093686], [1.133789, 3.248426, 8.140583], [5.615124, 0.66206, 7.23618], [7.855488, 1.955633, 6.477555], [1.133875, 5.836358, 17.494203], [3.358764, 7.121035, 18.724661], [5.615014, 8.4238, 19.431505], [1.133574, 5.836532, 20.401541], [3.387571, 7.137764, 21.331203], [5.61514, 8.423727, 22.208404], [7.855664, 4.545424, 0.463826], [10.093937, 5.837893, 1.365539], [12.337177, 7.128671, 2.31799], [7.855639, 4.540942, 3.222652], [10.095366, 5.837068, 3.976876], [12.337219, 7.130008, 5.228359], [3.380206, 7.133109, 16.240248], [10.096555, 8.42531, 15.504329], [10.096353, 5.836498, 14.578687], [3.373721, 7.129629, 13.635444], [10.096658, 8.430035, 12.742813], [10.096453, 5.83644, 11.842031], [3.37363, 7.129112, 10.890201], [7.856345, 4.543228, 9.988934], [10.096671, 5.836314, 9.089584], [3.375047, 7.130399, 8.140583], [7.855573, 4.542632, 7.23618], [10.096248, 5.836559, 6.472159]]}}, {"cell": "Σ3(111) tilt boundary with one Al", "site": "interstitial, 11 neighbours at 2.34–2.87 Å and the next at 3.97", "energy_from_the_grain_eV": -0.318, "k_mesh": [5, 5, 2], "energy_eV": -998658.7048485728, "stress_GPa": [[1.8311, 0.001, -0.0145], [0.001, 1.8322, 0.0083], [-0.0145, 0.0083, -2.9596]], "total_site_moment_bohr_magnetons": 0.0, "start_made_by": "relaxation in the learned potential PET-OMat", "start_angstrom": {"symbols": ["W", "W", "W", "W", "W", "W", "W", "W", "W", "W", "W", "W", "W", "W", "W", "W", "W", "W", "W", "W", "W", "W", "W", "W", "W", "W", "W", "W", "W", "W", "W", "W", "W", "W", "W", "W", "W", "W", "W", "W", "W", "W", "W", "W", "W", "W", "W", "W", "W", "W", "W", "W", "W", "W", "W", "W", "W", "W", "W", "W", "W", "W", "W", "W", "W", "W", "W", "W", "W", "W", "W", "W", "W", "W", "W", "W", "W", "W", "W", "W", "W", "W", "W", "W", "W", "W", "W", "W", "W", "W", "W", "W", "W", "W", "W", "W", "Al"], "cell": [[8.96272, 0.0, 0.0], [4.48136, 7.761943, 0.0], [-2.24068, 1.293657, 22.683283]], "positions": [[3.366433, 1.957789, 17.48765], [5.608457, 3.251196, 18.721422], [7.845845, 4.543036, 19.444083], [3.368627, 1.95749, 20.366], [5.608498, 3.251172, 21.312089], [7.84331, 4.541168, 22.201029], [1.13087, 0.661703, 0.432771], [3.367873, 1.936583, 1.328735], [5.636554, 3.234973, 2.252916], [1.12599, 0.664521, 3.221259], [3.368667, 1.973308, 3.959488], [5.674544, 3.21304, 5.223498], [5.606299, 3.252442, 16.244953], [3.364716, 4.546619, 15.506298], [3.364371, 1.957894, 14.604388], [5.607589, 3.251697, 13.654194], [3.364778, 4.546584, 12.78773], [3.364758, 1.953274, 11.869024], [5.612445, 3.248893, 10.927755], [1.128247, 0.663217, 10.015922], [3.364794, 1.939059, 9.134667], [5.631963, 3.237625, 8.206637], [1.123778, 0.665796, 7.252207], [3.364412, 1.975747, 6.497447], [5.607568, 5.839549, 17.48765], [7.844786, 7.134679, 18.719097], [10.089744, 8.429583, 19.444083], [5.608924, 5.837797, 20.366], [7.842874, 7.135782, 21.307452], [10.090094, 8.432712, 22.201029], [3.367769, 4.544857, 0.328019], [5.626653, 5.848905, 1.328735], [7.849091, 7.132194, 2.313812], [3.367309, 4.545122, 2.900583], [5.595245, 5.829855, 3.959488], [7.848051, 7.132794, 5.222511], [7.845799, 7.134095, 16.242323], [5.604961, 8.427842, 15.499236], [5.606446, 5.841282, 14.604388], [7.845829, 7.134077, 13.647966], [5.605532, 8.427513, 12.760899], [5.610641, 5.843256, 11.869024], [7.846111, 7.133914, 10.914567], [3.364417, 4.546792, 10.116855], [5.622968, 5.850332, 9.134667], [7.846103, 7.133919, 8.145519], [3.363227, 4.54748, 7.567255], [5.591005, 5.83232, 6.497447], [-1.114762, 1.958218, 17.487188], [1.12748, 3.24614, 18.720643], [3.371017, 4.542981, 19.444137], [-1.113771, 1.957647, 20.366148], [1.12707, 3.244132, 21.307788], [3.374014, 4.54125, 22.201057], [5.605147, 0.661699, 0.432402], [7.849109, 1.957555, 1.34707], [10.062355, 3.234866, 2.25284], [5.609383, 0.664112, 3.220709], [7.848975, 1.957631, 3.971797], [10.021433, 3.212644, 5.224691], [1.121889, 3.25292, 16.244636], [7.84499, 4.546788, 15.498976], [7.845969, 1.959367, 14.601307], [1.121354, 3.251766, 13.654011], [7.845871, 4.546702, 12.760888], [7.846218, 1.959224, 11.863083], [1.116889, 3.248818, 10.927601], [5.601294, 0.663334, 10.016384], [7.845961, 1.959371, 9.115806], [1.096824, 3.237499, 8.206472], [5.605044, 0.665858, 7.252403], [7.845792, 1.95947, 6.487881], [1.125258, 5.839572, 17.482614], [3.372347, 7.134363, 18.720643], [5.608438, 8.425835, 19.45349], [1.127273, 5.838408, 20.330833], [3.37388, 7.135722, 21.307788], [5.608618, 8.425731, 22.217488], [7.849371, 4.54881, 0.432402], [10.071697, 5.848972, 1.328377], [12.330907, 7.164115, 2.25284], [7.8494, 4.543935, 3.220709], [10.103472, 5.830627, 3.959207], [12.329691, 7.210665, 5.224691], [3.363679, 7.135815, 16.244636], [10.086067, 8.428448, 15.498976], [10.085172, 5.841192, 14.603457], [3.364412, 7.136855, 13.654011], [10.086582, 8.427728, 12.760888], [10.081628, 5.843237, 11.86908], [3.364732, 7.142196, 10.927601], [7.846029, 4.55133, 10.016384], [10.069038, 5.850506, 9.135223], [3.364503, 7.165233, 8.206472], [7.845718, 4.54682, 7.252403], [10.100881, 5.832122, 6.497685], [3.366859, 4.545383, 5.228217]]}, "relaxed_by_dft_angstrom": {"symbols": ["W", "W", "W", "W", "W", "W", "W", "W", "W", "W", "W", "W", "W", "W", "W", "W", "W", "W", "W", "W", "W", "W", "W", "W", "W", "W", "W", "W", "W", "W", "W", "W", "W", "W", "W", "W", "W", "W", "W", "W", "W", "W", "W", "W", "W", "W", "W", "W", "W", "W", "W", "W", "W", "W", "W", "W", "W", "W", "W", "W", "W", "W", "W", "W", "W", "W", "W", "W", "W", "W", "W", "W", "W", "W", "W", "W", "W", "W", "W", "W", "W", "W", "W", "W", "W", "W", "W", "W", "W", "W", "W", "W", "W", "W", "W", "W", "Al"], "cell": [[8.96272, 0.0, 0.0], [4.48136, 7.761943, 0.0], [-2.24068, 1.293657, 22.683283]], "positions": [[3.364115, 1.957061, 17.486991], [5.607508, 3.251744, 18.721065], [7.845878, 4.542823, 19.435539], [3.368823, 1.957575, 20.357029], [5.608176, 3.251358, 21.310682], [7.843746, 4.541773, 22.192499], [1.131342, 0.66143, 0.429482], [3.367504, 1.938345, 1.32511], [5.635636, 3.235504, 2.248037], [1.12436, 0.665461, 3.211054], [3.367095, 1.977033, 3.96344], [5.668866, 3.216318, 5.226474], [5.60813, 3.251384, 16.248295], [3.365522, 4.546155, 15.51303], [3.363644, 1.956517, 14.613443], [5.60792, 3.251505, 13.658412], [3.365171, 4.546357, 12.795106], [3.365033, 1.95454, 11.870548], [5.613243, 3.248432, 10.935306], [1.129813, 0.662313, 10.020733], [3.364946, 1.942368, 9.140647], [5.632341, 3.237406, 8.212369], [1.122138, 0.666744, 7.259248], [3.365626, 1.974314, 6.497147], [5.607039, 5.841919, 17.486991], [7.840499, 7.137154, 18.710934], [10.089945, 8.429661, 19.435539], [5.608948, 5.837585, 20.357029], [7.845593, 7.134213, 21.304996], [10.089788, 8.432033, 22.192499], [3.367566, 4.544975, 0.33572], [5.624942, 5.848343, 1.32511], [7.848778, 7.132374, 2.305541], [3.367513, 4.545005, 2.883844], [5.591233, 5.829353, 3.96344], [7.847728, 7.13298, 5.224772], [7.84887, 7.132321, 16.241569], [5.605553, 8.427501, 15.508546], [5.607274, 5.8426, 14.613443], [7.845966, 7.133998, 13.651622], [5.606466, 8.426974, 12.768744], [5.609682, 5.842385, 11.870548], [7.846247, 7.133836, 10.920413], [3.365107, 4.546394, 10.113536], [5.620179, 5.848547, 9.140647], [7.846512, 7.133682, 8.151903], [3.365385, 4.546234, 7.571476], [5.592854, 5.831984, 6.497147], [-1.113603, 1.95755, 17.486003], [1.127793, 3.241952, 18.711904], [3.370517, 4.54327, 19.43627], [-1.114678, 1.95817, 20.356822], [1.126885, 3.247448, 21.304904], [3.372935, 4.541874, 22.192606], [5.603715, 0.661407, 0.429342], [7.84881, 1.957727, 1.341487], [10.061891, 3.235436, 2.24786], [5.610097, 0.665458, 3.210757], [7.848458, 1.95793, 3.968688], [10.026053, 3.216395, 5.226541], [1.121116, 3.254793, 16.242334], [7.845179, 4.546429, 15.505918], [7.846701, 1.958945, 14.605117], [1.121524, 3.251559, 13.655047], [7.84565, 4.547768, 12.76816], [7.845929, 1.95939, 11.863437], [1.116389, 3.248463, 10.935351], [5.600184, 0.662452, 10.020097], [7.846706, 1.958942, 9.12185], [1.098148, 3.237326, 8.21236], [5.608671, 0.666707, 7.25983], [7.84685, 1.958859, 6.488785], [1.124866, 5.839798, 17.482417], [3.37613, 7.136186, 18.711904], [5.607836, 8.426183, 19.448776], [1.126581, 5.838808, 20.321915], [3.370916, 7.134224, 21.304904], [5.608248, 8.425945, 22.206052], [7.848909, 4.550197, 0.429342], [10.072852, 5.848305, 1.324542], [12.330182, 7.164231, 2.24786], [7.848592, 4.542644, 3.210757], [10.1057, 5.82934, 3.962815], [12.328753, 7.204788, 5.226541], [3.361671, 7.135547, 16.242334], [10.086473, 8.428463, 15.505918], [10.084571, 5.841539, 14.612304], [3.364676, 7.136812, 13.655047], [10.085549, 8.427386, 12.76816], [10.082521, 5.842722, 11.869825], [3.36479, 7.142807, 10.935351], [7.846238, 4.552731, 10.020097], [10.072829, 5.848318, 9.140343], [3.365314, 7.164173, 8.21236], [7.846797, 4.543254, 7.25983], [10.100951, 5.832081, 6.496422], [3.366055, 4.545847, 5.227821]]}}, {"cell": "Σ3(111) tilt boundary with one Al", "site": "in place of one W, 0.1 Å from site 2, 13 neighbours at 2.73–3.20 Å and the next at 3.95", "energy_from_the_grain_eV": -0.202, "k_mesh": [5, 5, 2], "energy_eV": -988261.4368228529, "stress_GPa": [[3.2202, 0.0018, 0.0008], [0.0018, 3.2223, -0.0005], [0.0008, -0.0005, 0.5731]], "total_site_moment_bohr_magnetons": 0.0, "start_made_by": "relaxation in the learned potential PET-OMat", "start_angstrom": {"symbols": ["W", "W", "W", "W", "W", "W", "W", "W", "W", "Al", "W", "W", "W", "W", "W", "W", "W", "W", "W", "W", "W", "W", "W", "W", "W", "W", "W", "W", "W", "W", "W", "W", "W", "W", "W", "W", "W", "W", "W", "W", "W", "W", "W", "W", "W", "W", "W", "W", "W", "W", "W", "W", "W", "W", "W", "W", "W", "W", "W", "W", "W", "W", "W", "W", "W", "W", "W", "W", "W", "W", "W", "W", "W", "W", "W", "W", "W", "W", "W", "W", "W", "W", "W", "W", "W", "W", "W", "W", "W", "W", "W", "W", "W", "W", "W", "W"], "cell": [[8.96272, 0.0, 0.0], [4.48136, 7.761943, 0.0], [-2.24068, 1.293657, 22.683283]], "positions": [[3.375243, 1.954789, 17.495006], [5.620719, 3.245878, 18.735837], [7.858543, 4.541215, 19.481663], [3.377547, 1.957342, 20.398798], [5.612991, 3.25034, 21.340682], [7.858952, 4.546097, 22.255988], [1.137371, 0.659711, 0.435528], [3.350851, 1.938385, 1.389285], [5.61895, 3.246899, 2.314665], [1.138965, 0.658791, 3.299755], [3.403181, 1.968429, 3.993644], [5.615222, 3.249052, 5.215161], [5.612375, 3.250696, 16.243124], [3.371853, 4.54426, 15.483914], [3.372088, 1.956614, 14.581643], [5.612663, 3.25053, 13.629458], [3.371973, 4.544192, 12.732762], [3.371959, 1.956751, 11.83115], [5.61253, 3.250606, 10.880606], [1.131078, 0.663344, 9.980629], [3.371954, 1.957092, 9.083511], [5.612316, 3.25073, 8.12489], [1.130322, 0.663779, 7.236513], [3.367447, 1.955191, 6.477599], [5.616096, 5.836062, 17.495006], [7.858586, 7.128474, 18.737239], [10.099195, 8.422139, 19.481663], [5.615038, 5.832789, 20.398798], [7.858859, 7.128315, 21.34452], [10.095172, 8.419344, 22.255988], [3.379436, 4.539883, 0.46728], [5.618107, 5.865388, 1.389285], [7.871912, 7.12078, 2.330375], [3.387187, 4.535407, 3.237583], [5.618252, 5.805046, 3.993644], [7.852021, 7.132264, 5.195381], [7.853281, 7.131537, 16.24441], [5.612531, 8.425233, 15.484359], [5.612939, 5.837881, 14.581643], [7.853464, 7.13143, 13.629959], [5.61267, 8.425154, 12.733746], [5.612756, 5.837924, 11.83115], [7.853511, 7.131403, 10.880004], [3.372013, 4.544169, 9.97806], [5.612456, 5.837758, 9.083511], [7.853856, 7.131204, 8.127446], [3.372141, 4.544095, 7.22893], [5.611851, 5.842612, 6.477599], [-1.106168, 1.955018, 17.494361], [1.133884, 3.245891, 18.735867], [3.377119, 4.54122, 19.474264], [-1.103783, 1.953642, 20.406484], [1.141688, 3.250373, 21.340859], [3.377746, 4.540857, 22.269992], [5.618453, 0.66183, 0.467081], [7.885683, 1.938201, 1.38934], [10.099613, 3.260926, 2.331999], [5.618292, 0.671336, 3.237167], [7.834932, 1.967501, 3.992895], [10.096839, 3.245001, 5.196859], [1.13159, 3.250684, 16.24323], [7.853224, 4.544267, 15.484205], [7.85336, 1.956861, 14.581076], [1.131246, 3.250739, 13.629726], [7.853535, 4.544266, 12.732827], [7.853508, 1.956777, 11.831123], [1.131244, 3.25088, 10.879981], [5.612497, 0.663645, 9.978081], [7.852785, 1.957193, 9.083497], [1.130758, 3.252035, 8.127721], [5.612032, 0.665081, 7.228646], [7.85661, 1.954986, 6.476654], [1.134298, 5.836114, 17.494915], [3.37729, 7.131585, 18.735867], [5.617777, 8.422204, 19.481663], [1.140059, 5.832787, 20.398796], [3.377311, 7.122584, 21.340859], [5.622943, 8.419222, 22.255755], [7.857436, 4.539864, 0.467081], [10.099963, 5.834414, 1.383843], [12.328493, 7.121461, 2.331999], [7.849124, 4.53525, 3.237167], [10.099051, 5.834941, 3.987627], [12.340898, 7.131826, 5.196859], [3.371992, 7.131175, 16.24323], [10.093893, 8.425219, 15.484205], [10.09384, 5.837949, 14.581586], [3.371773, 7.131445, 13.629726], [10.094049, 8.424952, 12.732827], [10.094127, 5.837782, 11.830298], [3.37165, 7.131376, 10.879981], [7.852887, 4.544114, 9.978081], [10.093654, 5.838056, 9.081432], [3.370406, 7.13122, 8.127721], [7.85141, 4.543798, 7.228646], [10.092867, 5.838511, 6.469749]]}, "relaxed_by_dft_angstrom": {"symbols": ["W", "W", "W", "W", "W", "W", "W", "W", "W", "Al", "W", "W", "W", "W", "W", "W", "W", "W", "W", "W", "W", "W", "W", "W", "W", "W", "W", "W", "W", "W", "W", "W", "W", "W", "W", "W", "W", "W", "W", "W", "W", "W", "W", "W", "W", "W", "W", "W", "W", "W", "W", "W", "W", "W", "W", "W", "W", "W", "W", "W", "W", "W", "W", "W", "W", "W", "W", "W", "W", "W", "W", "W", "W", "W", "W", "W", "W", "W", "W", "W", "W", "W", "W", "W", "W", "W", "W", "W", "W", "W", "W", "W", "W", "W", "W", "W"], "cell": [[8.96272, 0.0, 0.0], [4.48136, 7.761943, 0.0], [-2.24068, 1.293657, 22.683283]], "positions": [[3.37471, 1.952407, 17.49431], [5.625403, 3.243173, 18.729243], [7.858382, 4.543454, 19.487848], [3.377082, 1.959452, 20.391097], [5.612512, 3.250616, 21.340742], [7.858358, 4.546206, 22.246031], [1.136391, 0.660277, 0.442671], [3.346294, 1.936199, 1.386535], [5.61787, 3.247523, 2.305181], [1.136581, 0.660167, 3.31222], [3.421563, 1.98013, 3.997455], [5.61559, 3.248839, 5.184056], [5.609391, 3.252418, 16.239968], [3.372696, 4.543774, 15.480531], [3.372259, 1.955853, 14.582241], [5.612677, 3.250521, 13.625859], [3.371931, 4.544216, 12.73614], [3.371231, 1.95578, 11.830896], [5.612748, 3.25048, 10.885], [1.131518, 0.66309, 9.97563], [3.376415, 1.958816, 9.090643], [5.612786, 3.250458, 8.107714], [1.131496, 0.663103, 7.260085], [3.359686, 1.948894, 6.483656], [5.617893, 5.837714, 17.49431], [7.858091, 7.128759, 18.73275], [10.097176, 8.421159, 19.487848], [5.612978, 5.832137, 20.391097], [7.858301, 7.128638, 21.346686], [10.094781, 8.419804, 22.246031], [3.378584, 4.540375, 0.468086], [5.617722, 5.870427, 1.386535], [7.872442, 7.120474, 2.334553], [3.378664, 4.540329, 3.218134], [5.617311, 5.783277, 3.997455], [7.844172, 7.136795, 5.205893], [7.854192, 7.13101, 16.240806], [5.611915, 8.425589, 15.48483], [5.613683, 5.838113, 14.582241], [7.853628, 7.131335, 13.630532], [5.61224, 8.425402, 12.737696], [5.613232, 5.839041, 11.830896], [7.854649, 7.130746, 10.885225], [3.375116, 4.542377, 9.977307], [5.613195, 5.833033, 9.090643], [7.85578, 7.130093, 8.133314], [3.371638, 4.544385, 7.229634], [5.613423, 5.852482, 6.483656], [-1.106776, 1.95537, 17.50682], [1.128226, 3.24272, 18.729415], [3.376652, 4.54149, 19.467985], [-1.104273, 1.953925, 20.399816], [1.141373, 3.250626, 21.340841], [3.37714, 4.541208, 22.263898], [5.617761, 0.66201, 0.468007], [7.889202, 1.936168, 1.386519], [10.099063, 3.263616, 2.334437], [5.617521, 0.662508, 3.218305], [7.813673, 1.979775, 3.997105], [10.096802, 3.235756, 5.205222], [1.135598, 3.253088, 16.240142], [7.853609, 4.542539, 15.483362], [7.853564, 1.956744, 14.585707], [1.131913, 3.250456, 13.628285], [7.85384, 4.543323, 12.736601], [7.854591, 1.956151, 11.831203], [1.131674, 3.251684, 10.885223], [5.613035, 0.666334, 9.977354], [7.849801, 1.958917, 9.091036], [1.131768, 3.252978, 8.132933], [5.613369, 0.662128, 7.230391], [7.866788, 1.949109, 6.483006], [1.131502, 5.837728, 17.492885], [3.377207, 7.13807, 18.729415], [5.619339, 8.421303, 19.488421], [1.141257, 5.832096, 20.39114], [3.376933, 7.122731, 21.340841], [5.622024, 8.419753, 22.246291], [7.856935, 4.540373, 0.468007], [10.098999, 5.83497, 1.371834], [12.325889, 7.120592, 2.334437], [7.856384, 4.540332, 3.218305], [10.099233, 5.834835, 4.004693], [12.348886, 7.13648, 5.205222], [3.371914, 7.126501, 16.240142], [10.095582, 8.42575, 15.483362], [10.09337, 5.83822, 14.580674], [3.37235, 7.131009, 13.628285], [10.095019, 8.425158, 12.736601], [10.094052, 5.837826, 11.829844], [3.371168, 7.130601, 10.885223], [7.850827, 4.542304, 9.977354], [10.094401, 5.837625, 9.088363], [3.370095, 7.129873, 8.132933], [7.854637, 4.544118, 7.230391], [10.09401, 5.83785, 6.483047]]}}, {"cell": "clean Σ5(310) tilt boundary", "k_mesh": [4, 3, 2], "energy_eV": -1122879.6833611936, "stress_GPa": [[5.3505, -0.0, -0.0], [-0.0, 3.3657, -0.0], [-0.0, -0.0, 0.2856]], "total_site_moment_bohr_magnetons": 0.0, "start_made_by": "relaxation in the learned potential PET-OMat", "start_angstrom": {"symbols": ["W", "W", "W", "W", "W", "W", "W", "W", "W", "W", "W", "W", "W", "W", "W", "W", "W", "W", "W", "W", "W", "W", "W", "W", "W", "W", "W", "W", "W", "W", "W", "W", "W", "W", "W", "W", "W", "W", "W", "W", "W", "W", "W", "W", "W", "W", "W", "W", "W", "W", "W", "W", "W", "W", "W", "W", "W", "W", "W", "W", "W", "W", "W", "W", "W", "W", "W", "W", "W", "W", "W", "W", "W", "W", "W", "W", "W", "W", "W", "W", "W", "W", "W", "W", "W", "W", "W", "W", "W", "W", "W", "W", "W", "W", "W", "W", "W", "W", "W", "W", "W", "W", "W", "W", "W", "W", "W", "W"], "cell": [[9.5064, 0.0, 0.0], [0.0, 10.020625, -0.0], [0.0, 0.0, 18.675206]], "positions": [[2.373036, 4.049415, 14.532093], [3.667235, 2.016267, 15.774028], [3.725442, 5.015273, 16.673245], [2.123932, 3.023642, 17.701114], [0.545757, 0.999343, 0.038928], [3.714557, 4.023416, 1.012449], [2.123932, 1.999118, 2.02547], [2.141042, 5.017799, 3.053339], [3.667235, 3.006492, 3.952556], [1.078836, 2.016267, 13.290159], [2.605029, 0.00496, 12.390942], [2.622139, 3.023642, 11.363073], [1.031514, 0.999343, 10.350052], [8.953514, 9.033728, 9.376531], [2.622139, 1.999118, 8.363511], [1.020629, 0.007487, 7.335642], [1.078836, 3.006492, 6.436425], [2.373036, 0.973344, 5.19449], [3.957436, 9.059728, 14.532093], [5.251635, 7.02658, 15.774028], [5.309842, 0.00496, 16.673245], [3.708332, 8.033954, 17.701114], [2.130157, 6.009656, 0.038928], [5.298957, 9.033728, 1.012449], [3.708332, 7.00943, 2.02547], [3.725442, 0.007487, 3.053339], [5.251635, 8.016805, 3.952556], [2.663236, 7.02658, 13.290159], [4.189429, 5.015273, 12.390942], [4.206539, 8.033954, 11.363073], [2.615914, 6.009656, 10.350052], [1.031514, 4.023416, 9.376531], [4.206539, 7.00943, 8.363511], [2.605029, 5.017799, 7.335642], [2.663236, 8.016805, 6.436425], [3.957436, 5.983657, 5.19449], [5.541836, 4.049415, 14.532093], [6.836035, 2.016267, 15.774028], [6.894242, 5.015273, 16.673245], [5.292732, 3.023642, 17.701114], [3.714557, 0.999343, 0.038928], [6.883357, 4.023416, 1.012449], [5.292732, 1.999118, 2.02547], [5.309842, 5.017799, 3.053339], [6.836035, 3.006492, 3.952556], [4.247636, 2.016267, 13.290159], [5.773829, 0.00496, 12.390942], [5.790939, 3.023642, 11.363073], [4.200314, 0.999343, 10.350052], [2.615914, 9.033728, 9.376531], [5.790939, 1.999118, 8.363511], [4.189429, 0.007487, 7.335642], [4.247636, 3.006492, 6.436425], [5.541836, 0.973344, 5.19449], [7.126236, 9.059728, 14.532093], [8.420435, 7.02658, 15.774028], [8.478642, 0.00496, 16.673245], [6.877132, 8.033954, 17.701114], [5.298957, 6.009656, 0.038928], [8.467757, 9.033728, 1.012449], [6.877132, 7.00943, 2.02547], [6.894242, 0.007487, 3.053339], [8.420435, 8.016805, 3.952556], [5.832036, 7.02658, 13.290159], [7.358229, 5.015273, 12.390942], [7.375339, 8.033954, 11.363073], [5.784714, 6.009656, 10.350052], [4.200314, 4.023416, 9.376531], [7.375339, 7.00943, 8.363511], [5.773829, 5.017799, 7.335642], [5.832036, 8.016805, 6.436425], [7.126236, 5.983657, 5.19449], [8.710636, 4.049415, 14.532093], [0.498435, 2.016267, 15.774028], [0.556642, 5.015273, 16.673245], [8.461532, 3.023642, 17.701114], [6.883357, 0.999343, 0.038928], [0.545757, 4.023416, 1.012449], [8.461532, 1.999118, 2.02547], [8.478642, 5.017799, 3.053339], [0.498435, 3.006492, 3.952556], [7.416436, 2.016267, 13.290159], [8.942629, 0.00496, 12.390942], [8.959739, 3.023642, 11.363073], [7.369114, 0.999343, 10.350052], [5.784714, 9.033728, 9.376531], [8.959739, 1.999118, 8.363511], [7.358229, 0.007487, 7.335642], [7.416436, 3.006492, 6.436425], [8.710636, 0.973344, 5.19449], [0.788636, 9.059728, 14.532093], [2.082835, 7.02658, 15.774028], [2.141042, 0.00496, 16.673245], [0.539532, 8.033954, 17.701114], [8.467757, 6.009656, 0.038928], [2.130157, 9.033728, 1.012449], [0.539532, 7.00943, 2.02547], [0.556642, 0.007487, 3.053339], [2.082835, 8.016805, 3.952556], [9.000836, 7.02658, 13.290159], [1.020629, 5.015273, 12.390942], [1.037739, 8.033954, 11.363073], [8.953514, 6.009656, 10.350052], [7.369114, 4.023416, 9.376531], [1.037739, 7.00943, 8.363511], [8.942629, 5.017799, 7.335642], [9.000836, 8.016805, 6.436425], [0.788636, 5.983657, 5.19449]]}, "relaxed_by_dft_angstrom": {"symbols": ["W", "W", "W", "W", "W", "W", "W", "W", "W", "W", "W", "W", "W", "W", "W", "W", "W", "W", "W", "W", "W", "W", "W", "W", "W", "W", "W", "W", "W", "W", "W", "W", "W", "W", "W", "W", "W", "W", "W", "W", "W", "W", "W", "W", "W", "W", "W", "W", "W", "W", "W", "W", "W", "W", "W", "W", "W", "W", "W", "W", "W", "W", "W", "W", "W", "W", "W", "W", "W", "W", "W", "W", "W", "W", "W", "W", "W", "W", "W", "W", "W", "W", "W", "W", "W", "W", "W", "W", "W", "W", "W", "W", "W", "W", "W", "W", "W", "W", "W", "W", "W", "W", "W", "W", "W", "W", "W", "W"], "cell": [[9.5064, 0.0, 0.0], [0.0, 10.020625, 0.0], [0.0, 0.0, 18.675206]], "positions": [[2.373036, 4.037517, 14.532093], [3.594431, 2.003115, 15.765223], [3.662428, 5.007804, 16.67887], [2.076861, 3.022158, 17.704202], [0.490946, 1.002311, 0.036377], [3.659746, 4.020448, 1.015001], [2.076861, 2.000601, 2.022382], [2.078028, 5.025268, 3.047714], [3.594431, 3.019645, 3.961361], [1.15164, 2.003115, 13.298964], [2.668043, -0.002508, 12.385317], [2.66921, 3.022158, 11.359985], [1.086325, 1.002311, 10.352604], [9.008325, 9.030761, 9.37398], [2.66921, 2.000601, 8.366599], [1.083643, 0.014955, 7.341267], [1.15164, 3.019645, 6.42762], [2.373036, 0.985242, 5.19449], [3.957436, 9.047829, 14.532093], [5.178831, 7.013427, 15.765223], [5.246828, -0.002508, 16.67887], [3.661261, 8.032471, 17.704202], [2.075346, 6.012623, 0.036377], [5.244146, 9.030761, 1.015001], [3.661261, 7.010914, 2.022382], [3.662428, 0.014955, 3.047714], [5.178831, 8.029957, 3.961361], [2.73604, 7.013427, 13.298964], [4.252443, 5.007804, 12.385317], [4.25361, 8.032471, 11.359985], [2.670725, 6.012623, 10.352604], [1.086325, 4.020448, 9.37398], [4.25361, 7.010914, 8.366599], [2.668043, 5.025268, 7.341267], [2.73604, 8.029957, 6.42762], [3.957436, 5.995555, 5.19449], [5.541836, 4.037517, 14.532093], [6.763231, 2.003115, 15.765223], [6.831228, 5.007804, 16.67887], [5.245661, 3.022158, 17.704202], [3.659746, 1.002311, 0.036377], [6.828546, 4.020448, 1.015001], [5.245661, 2.000601, 2.022382], [5.246828, 5.025268, 3.047714], [6.763231, 3.019645, 3.961361], [4.32044, 2.003115, 13.298964], [5.836843, -0.002508, 12.385317], [5.83801, 3.022158, 11.359985], [4.255125, 1.002311, 10.352604], [2.670725, 9.030761, 9.37398], [5.83801, 2.000601, 8.366599], [4.252443, 0.014955, 7.341267], [4.32044, 3.019645, 6.42762], [5.541836, 0.985242, 5.19449], [7.126236, 9.047829, 14.532093], [8.347631, 7.013427, 15.765223], [8.415628, -0.002508, 16.67887], [6.830061, 8.032471, 17.704202], [5.244146, 6.012623, 0.036377], [8.412946, 9.030761, 1.015001], [6.830061, 7.010914, 2.022382], [6.831228, 0.014955, 3.047714], [8.347631, 8.029957, 3.961361], [5.90484, 7.013427, 13.298964], [7.421243, 5.007804, 12.385317], [7.42241, 8.032471, 11.359985], [5.839525, 6.012623, 10.352604], [4.255125, 4.020448, 9.37398], [7.42241, 7.010914, 8.366599], [5.836843, 5.025268, 7.341267], [5.90484, 8.029957, 6.42762], [7.126236, 5.995555, 5.19449], [8.710636, 4.037517, 14.532093], [0.425631, 2.003115, 15.765223], [0.493628, 5.007804, 16.67887], [8.414461, 3.022158, 17.704202], [6.828546, 1.002311, 0.036377], [0.490946, 4.020448, 1.015001], [8.414461, 2.000601, 2.022382], [8.415628, 5.025268, 3.047714], [0.425631, 3.019645, 3.961361], [7.48924, 2.003115, 13.298964], [9.005643, -0.002508, 12.385317], [9.00681, 3.022158, 11.359985], [7.423925, 1.002311, 10.352604], [5.839525, 9.030761, 9.37398], [9.00681, 2.000601, 8.366599], [7.421243, 0.014955, 7.341267], [7.48924, 3.019645, 6.42762], [8.710636, 0.985242, 5.19449], [0.788636, 9.047829, 14.532093], [2.010031, 7.013427, 15.765223], [2.078028, -0.002508, 16.67887], [0.492461, 8.032471, 17.704202], [8.412946, 6.012623, 0.036377], [2.075346, 9.030761, 1.015001], [0.492461, 7.010914, 2.022382], [0.493628, 0.014955, 3.047714], [2.010031, 8.029957, 3.961361], [9.07364, 7.013427, 13.298964], [1.083643, 5.007804, 12.385317], [1.08481, 8.032471, 11.359985], [9.008325, 6.012623, 10.352604], [7.423925, 4.020448, 9.37398], [1.08481, 7.010914, 8.366599], [9.005643, 5.025268, 7.341267], [9.07364, 8.029957, 6.42762], [0.788636, 5.995555, 5.19449]]}}, {"cell": "Σ5(310) tilt boundary with one Al", "site": "in place of one W, 0.1 Å from site 1, with like sites only 2.57 Å apart, 6 neighbours at 2.59–2.74 Å and the next at 3.02", "energy_from_the_grain_eV": -0.371, "k_mesh": [4, 3, 2], "energy_eV": -1113023.2581243177, "stress_GPa": [[5.521, -0.0266, -0.162], [-0.0266, 3.5849, -0.116], [-0.162, -0.116, 0.6149]], "total_site_moment_bohr_magnetons": 0.0, "start_made_by": "relaxation in the learned potential PET-OMat", "start_angstrom": {"symbols": ["W", "W", "W", "W", "W", "W", "W", "W", "W", "W", "W", "W", "W", "W", "W", "W", "W", "W", "W", "W", "W", "W", "W", "W", "W", "W", "W", "W", "W", "W", "W", "W", "W", "W", "W", "W", "W", "W", "W", "W", "W", "W", "W", "W", "W", "W", "W", "W", "W", "W", "W", "W", "W", "W", "W", "W", "W", "W", "W", "W", "W", "W", "W", "W", "W", "W", "W", "W", "W", "W", "W", "W", "W", "W", "W", "W", "W", "W", "W", "W", "W", "W", "W", "W", "W", "W", "W", "W", "W", "W", "W", "Al", "W", "W", "W", "W", "W", "W", "W", "W", "W", "W", "W", "W", "W", "W", "W", "W"], "cell": [[9.5064, 0.0, 0.0], [0.0, 10.020625, 0.0], [0.0, 0.0, 18.675206]], "positions": [[2.367742, 4.011971, 14.557618], [3.609873, 1.999165, 15.773342], [3.687277, 4.999888, 16.676459], [2.089945, 3.02415, 17.702832], [0.504975, 1.014107, 0.03819], [3.673644, 4.027589, 1.017053], [2.087392, 2.009625, 2.02596], [2.087208, 5.036897, 3.033041], [3.601286, 3.028466, 3.965159], [1.138289, 1.997874, 13.302904], [2.65342, -0.001, 12.39374], [2.656946, 3.021385, 11.365596], [1.07502, 0.996184, 10.359725], [8.997612, 9.027891, 9.381373], [2.659508, 1.997849, 8.373912], [1.076814, 0.012886, 7.346432], [1.142673, 3.019073, 6.434873], [2.37594, 0.99164, 5.201516], [3.952662, 9.058359, 14.535535], [5.18481, 7.026247, 15.788833], [5.263256, 0.004367, 16.6898], [3.703893, 8.056074, 17.751933], [2.092719, 6.036483, -0.000568], [5.262265, 9.039234, 1.024731], [3.673417, 7.014537, 2.033891], [3.671408, 0.022743, 3.053968], [5.188433, 8.03525, 3.963707], [2.690904, 6.997918, 13.311638], [4.228177, 5.012782, 12.401254], [4.224813, 8.022307, 11.387864], [2.656182, 6.00877, 10.36174], [1.074677, 4.017815, 9.38096], [4.242662, 7.011092, 8.377686], [2.659926, 5.024111, 7.346422], [2.729533, 8.029485, 6.434666], [3.960423, 5.999144, 5.201863], [5.541286, 4.043859, 14.537153], [6.776085, 2.008482, 15.771582], [6.84611, 5.018028, 16.675568], [5.261838, 3.031952, 17.706883], [3.671255, 1.017895, 0.043109], [6.844093, 4.027726, 1.013605], [5.25684, 2.007821, 2.026063], [5.255929, 5.031649, 3.051851], [6.773057, 3.028746, 3.963155], [4.305547, 2.001516, 13.306074], [5.822047, -0.005051, 12.394205], [5.823936, 3.020666, 11.366772], [4.24317, 0.996135, 10.361009], [2.659431, 9.025778, 9.385041], [5.827742, 1.999397, 8.373589], [4.245229, 0.014007, 7.347514], [4.311273, 3.020864, 6.435162], [5.544969, 0.993074, 5.200968], [7.121507, 9.054409, 14.534917], [8.373725, 7.021173, 15.768185], [8.429033, 0.00195, 16.683024], [6.853539, 8.036333, 17.707237], [5.259724, 6.016398, 0.042352], [8.42642, 9.037994, 1.018603], [6.844066, 7.016464, 2.022036], [6.842422, 0.023193, 3.060632], [8.358377, 8.033976, 3.961616], [5.888253, 7.01152, 13.310117], [7.40186, 5.005007, 12.391114], [7.403004, 8.031191, 11.363674], [5.822875, 6.011543, 10.362383], [4.242636, 4.019102, 9.382639], [7.411164, 7.009955, 8.371873], [5.82852, 5.025483, 7.347509], [5.896895, 8.030188, 6.434373], [7.128892, 5.999244, 5.198319], [8.713181, 4.043798, 14.538096], [0.433966, 1.995052, 15.766702], [0.513747, 5.012745, 16.674388], [8.432764, 3.036542, 17.700384], [6.843048, 1.004176, 0.041254], [0.505636, 4.028729, 1.01468], [8.426806, 2.008003, 2.022866], [8.426872, 5.031838, 3.04878], [0.434743, 3.027215, 3.963944], [7.477168, 2.002226, 13.302425], [8.995415, -0.00845, 12.396251], [8.993189, 3.016931, 11.364127], [7.411138, 0.999863, 10.357327], [5.82643, 9.029004, 9.380906], [8.996599, 1.998418, 8.372168], [7.413961, 0.013173, 7.347062], [7.47978, 3.019927, 6.434166], [8.713397, 0.991132, 5.198473], [0.798108, 9.033052, 14.51407], [2.098548, 7.075159, 15.833224], [2.095254, -0.024102, 16.671419], [0.506423, 8.045109, 17.709836], [8.432504, 6.018934, 0.034529], [2.086644, 9.039896, 1.022165], [0.504849, 7.017494, 2.025305], [0.503809, 0.022642, 3.051082], [2.017603, 8.033625, 3.964866], [9.037725, 7.010902, 13.289028], [1.065768, 5.002892, 12.396928], [1.073318, 8.022179, 11.370868], [8.994357, 6.008728, 10.355406], [7.411111, 4.0191, 9.380222], [1.074854, 7.008662, 8.372703], [8.997267, 5.024225, 7.3455], [9.067186, 8.028751, 6.432121], [0.792266, 5.994863, 5.199195]]}, "relaxed_by_dft_angstrom": {"symbols": ["W", "W", "W", "W", "W", "W", "W", "W", "W", "W", "W", "W", "W", "W", "W", "W", "W", "W", "W", "W", "W", "W", "W", "W", "W", "W", "W", "W", "W", "W", "W", "W", "W", "W", "W", "W", "W", "W", "W", "W", "W", "W", "W", "W", "W", "W", "W", "W", "W", "W", "W", "W", "W", "W", "W", "W", "W", "W", "W", "W", "W", "W", "W", "W", "W", "W", "W", "W", "W", "W", "W", "W", "W", "W", "W", "W", "W", "W", "W", "W", "W", "W", "W", "W", "W", "W", "W", "W", "W", "W", "W", "Al", "W", "W", "W", "W", "W", "W", "W", "W", "W", "W", "W", "W", "W", "W", "W", "W"], "cell": [[9.5064, 0.0, 0.0], [0.0, 10.020625, 0.0], [0.0, 0.0, 18.675206]], "positions": [[2.366589, 4.031796, 14.557836], [3.596813, 2.005386, 15.769129], [3.675744, 5.008231, 16.685781], [2.078897, 3.020617, 17.69965], [0.496574, 1.011465, 0.036498], [3.66213, 4.027601, 1.018135], [2.077215, 2.008804, 2.024363], [2.079244, 5.036299, 3.030939], [3.588069, 3.026936, 3.966214], [1.153327, 2.005928, 13.30681], [2.660351, 0.000603, 12.389426], [2.668246, 3.022228, 11.36873], [1.082803, 0.99919, 10.359324], [9.006888, 9.02904, 9.382838], [2.667789, 1.998661, 8.374877], [1.082594, 0.014795, 7.347839], [1.149116, 3.019296, 6.435653], [2.371589, 0.989239, 5.200604], [3.95797, 9.069989, 14.526206], [5.164041, 7.030706, 15.787682], [5.256865, 0.007003, 16.688693], [3.690093, 8.057359, 17.751248], [2.078663, 6.033786, -0.004627], [5.25206, 9.038604, 1.027581], [3.662944, 7.0125, 2.033574], [3.665248, 0.023534, 3.052591], [5.176092, 8.033616, 3.965621], [2.715664, 6.992631, 13.312889], [4.240416, 5.010069, 12.405248], [4.236463, 8.024043, 11.385534], [2.667112, 6.009949, 10.362003], [1.085078, 4.018792, 9.380345], [4.252449, 7.012669, 8.377938], [2.666028, 5.024896, 7.347333], [2.736409, 8.02996, 6.434812], [3.957799, 5.996533, 5.198412], [5.540528, 4.029797, 14.535213], [6.76542, 2.00523, 15.771838], [6.832648, 5.020083, 16.673555], [5.251367, 3.031821, 17.704113], [3.662179, 1.01575, 0.038223], [6.833065, 4.026209, 1.013013], [5.247185, 2.007502, 2.025705], [5.248459, 5.028722, 3.052624], [6.765327, 3.027184, 3.961855], [4.322245, 2.001505, 13.307302], [5.83377, -0.006659, 12.393118], [5.835364, 3.021312, 11.368989], [4.251036, 0.997045, 10.360668], [2.667028, 9.028254, 9.383477], [5.835936, 2.000488, 8.373276], [4.252455, 0.015953, 7.346327], [4.31653, 3.023224, 6.433994], [5.539606, 0.99724, 5.20074], [7.126165, 9.056765, 14.533927], [8.361508, 7.015654, 15.77376], [8.42149, 0.00226, 16.682583], [6.84217, 8.036134, 17.705564], [5.253008, 6.015631, 0.044833], [8.414893, 9.038109, 1.020957], [6.833922, 7.016002, 2.024419], [6.837126, 0.02065, 3.062627], [8.354252, 8.029866, 3.961653], [5.907362, 7.008303, 13.314412], [7.412446, 5.00377, 12.391347], [7.413782, 8.031187, 11.369137], [5.833658, 6.012903, 10.361925], [4.252087, 4.021456, 9.38382], [7.42026, 7.012213, 8.370316], [5.833105, 5.026258, 7.347038], [5.906902, 8.030663, 6.432401], [7.12634, 5.996592, 5.198176], [8.718195, 4.039303, 14.534734], [0.427678, 1.99529, 15.769578], [0.497341, 5.008948, 16.679463], [8.42052, 3.035141, 17.701366], [6.83432, 1.00285, 0.042317], [0.495798, 4.027521, 1.017662], [8.418598, 2.006487, 2.023578], [8.418523, 5.029072, 3.047951], [0.426449, 3.025426, 3.967601], [7.494022, 2.001109, 13.304875], [9.008181, -0.00527, 12.400498], [9.005481, 3.020304, 11.366604], [7.419808, 1.000841, 10.356354], [5.83756, 9.03067, 9.38029], [9.004716, 1.999525, 8.37312], [7.421681, 0.016114, 7.347767], [7.484058, 3.019679, 6.433796], [8.708102, 0.990165, 5.195556], [0.798429, 9.027843, 14.505422], [2.10028, 7.063077, 15.828384], [2.089785, -0.029354, 16.668664], [0.495028, 8.041747, 17.708512], [8.417234, 6.016514, 0.035691], [2.075915, 9.042138, 1.023933], [0.495668, 7.01507, 2.027639], [0.497544, 0.021224, 3.050476], [2.013145, 8.032976, 3.968083], [9.052346, 7.010213, 13.297772], [1.069741, 5.003059, 12.391835], [1.08311, 8.025263, 11.370177], [9.003404, 6.009361, 10.355214], [7.42073, 4.022141, 9.380127], [1.083383, 7.008368, 8.372003], [9.002836, 5.025718, 7.343968], [9.07776, 8.031795, 6.429693], [0.790549, 5.994301, 5.19666]]}}, {"cell": "Σ5(310) tilt boundary with one Al", "site": "in place of one W, 0.1 Å from site 2, 14 neighbours at 2.67–3.37 Å and the next at 4.19", "energy_from_the_grain_eV": -0.033, "k_mesh": [4, 3, 2], "energy_eV": -1113022.9217420963, "stress_GPa": [[5.4317, 0.0, -0.1261], [0.0, 3.4336, 0.0], [-0.1261, 0.0, 0.2976]], "total_site_moment_bohr_magnetons": 0.0, "start_made_by": "relaxation in the learned potential PET-OMat", "start_angstrom": {"symbols": ["W", "W", "W", "W", "W", "W", "W", "W", "W", "W", "W", "W", "W", "W", "W", "W", "W", "W", "W", "W", "W", "W", "W", "W", "W", "W", "W", "W", "W", "W", "W", "W", "W", "W", "W", "W", "W", "W", "W", "W", "W", "W", "W", "W", "W", "W", "W", "W", "W", "W", "W", "W", "W", "W", "W", "W", "W", "W", "W", "W", "W", "W", "W", "W", "W", "W", "W", "W", "W", "W", "W", "Al", "W", "W", "W", "W", "W", "W", "W", "W", "W", "W", "W", "W", "W", "W", "W", "W", "W", "W", "W", "W", "W", "W", "W", "W", "W", "W", "W", "W", "W", "W", "W", "W", "W", "W", "W", "W"], "cell": [[9.5064, 0.0, 0.0], [0.0, 10.020625, 0.0], [0.0, 0.0, 18.675206]], "positions": [[2.374177, 4.041066, 14.537869], [3.590722, 2.00548, 15.769577], [3.657674, 5.009813, 16.683128], [2.072052, 3.023193, 17.706466], [0.486234, 1.005305, 0.046729], [3.651933, 4.021696, 1.02142], [2.069451, 2.005506, 2.031188], [2.063947, 5.029985, 3.054853], [3.58619, 3.025795, 3.967706], [1.157632, 2.00548, 13.306161], [2.674085, 4.5e-05, 12.389054], [2.676301, 3.023193, 11.369271], [1.095173, 1.005445, 10.35747], [9.018313, 9.035919, 9.385537], [2.678902, 2.005506, 8.369343], [1.087912, 0.01533, 7.343435], [1.162164, 3.025795, 6.432826], [2.374177, 0.991143, 5.200266], [3.957977, 9.05338, 14.537169], [5.173735, 7.017538, 15.767505], [5.243109, 0.000949, 16.68388], [3.654398, 8.036633, 17.707512], [2.067437, 6.015882, 0.044945], [5.23644, 9.035919, 1.014995], [3.651747, 7.014463, 2.022973], [3.660442, 0.01533, 3.057096], [5.173508, 8.033867, 3.963786], [2.742973, 7.016856, 13.30564], [4.257523, 5.009527, 12.390955], [4.261272, 8.036156, 11.364812], [2.680916, 6.015882, 10.355587], [1.09642, 4.021696, 9.379112], [4.267402, 7.016457, 8.371159], [2.684407, 5.029985, 7.345678], [2.742001, 8.028891, 6.431956], [3.984617, 6.019879, 5.202671], [5.542217, 4.039191, 14.5368], [6.760665, 2.005312, 15.770184], [6.8281, 5.010892, 16.680321], [5.240818, 3.023945, 17.71003], [3.65318, 1.005445, 0.043062], [6.822779, 4.023623, 1.012311], [5.241721, 1.997549, 2.029615], [5.216078, 5.026954, 3.017348], [6.747292, 3.040738, 3.963763], [4.325517, 2.004992, 13.304087], [5.841977, 0.000662, 12.389011], [5.844976, 3.024166, 11.363695], [4.262119, 1.005305, 10.353803], [2.680402, 9.032669, 9.374453], [5.848457, 1.999265, 8.367445], [4.262369, 0.015118, 7.335274], [4.338958, 3.033827, 6.430581], [5.544042, 0.995437, 5.200099], [7.127377, 9.053725, 14.537869], [8.344116, 7.017929, 15.769219], [8.412777, 0.000662, 16.686726], [6.825302, 8.035002, 17.711215], [5.235569, 6.016549, 0.027952], [8.40781, 9.033263, 1.02338], [6.816217, 7.015096, 2.018438], [6.828584, 0.016988, 3.058176], [8.32848, 8.020081, 3.967999], [5.910638, 7.017929, 13.306519], [7.426654, 5.010892, 12.395416], [7.429451, 8.035002, 11.364522], [5.846497, 6.015588, 10.367171], [4.262316, 4.02166, 9.378793], [7.438536, 7.015096, 8.382093], [5.852399, 5.028843, 7.37921], [5.926274, 8.020081, 6.432533], [7.127377, 5.879457, 5.200266], [8.712537, 4.039191, 14.538937], [0.422837, 2.004992, 15.771651], [0.490831, 5.009527, 16.684782], [8.409777, 3.024166, 17.712042], [6.824331, 1.004211, 0.042244], [0.486037, 4.02166, 1.021739], [8.406296, 1.999265, 2.033086], [8.402355, 5.028843, 3.021321], [0.409396, 3.033827, 3.969951], [7.494089, 2.005312, 13.305554], [9.011645, 0.000949, 12.391857], [9.013935, 3.023945, 11.365707], [7.430422, 1.004211, 10.358288], [5.846943, 9.033263, 9.377152], [9.013032, 1.997549, 8.370916], [7.42617, 0.016988, 7.342355], [7.507462, 3.040738, 6.436769], [8.710712, 0.995437, 5.200432], [0.790377, 9.05338, 14.538568], [2.005381, 7.016856, 15.770098], [2.074269, 4.5e-05, 16.686683], [0.487081, 8.036156, 17.710925], [8.408256, 6.015588, 0.033361], [2.067951, 9.032669, 1.02608], [0.480951, 7.016457, 2.029372], [0.485985, 0.015118, 3.065257], [2.006353, 8.028891, 3.968576], [9.081019, 7.017538, 13.308233], [1.09068, 5.009813, 12.39261], [1.093955, 8.036633, 11.368225], [9.019184, 6.016549, 10.37258], [7.431974, 4.023623, 9.388221], [1.096606, 7.014463, 8.377558], [9.038676, 5.026954, 7.383183], [9.081246, 8.033867, 6.436746], [0.763737, 6.019879, 5.19786]]}, "relaxed_by_dft_angstrom": {"symbols": ["W", "W", "W", "W", "W", "W", "W", "W", "W", "W", "W", "W", "W", "W", "W", "W", "W", "W", "W", "W", "W", "W", "W", "W", "W", "W", "W", "W", "W", "W", "W", "W", "W", "W", "W", "W", "W", "W", "W", "W", "W", "W", "W", "W", "W", "W", "W", "W", "W", "W", "W", "W", "W", "W", "W", "W", "W", "W", "W", "W", "W", "W", "W", "W", "W", "W", "W", "W", "W", "W", "W", "Al", "W", "W", "W", "W", "W", "W", "W", "W", "W", "W", "W", "W", "W", "W", "W", "W", "W", "W", "W", "W", "W", "W", "W", "W", "W", "W", "W", "W", "W", "W", "W", "W", "W", "W", "W", "W"], "cell": [[9.5064, 0.0, 0.0], [0.0, 10.020625, 0.0], [0.0, 0.0, 18.675206]], "positions": [[2.374177, 4.043438, 14.537869], [3.586996, 2.003681, 15.768944], [3.655739, 5.007577, 16.686695], [2.067333, 3.022703, 17.708218], [0.482038, 1.004188, 0.046467], [3.649764, 4.021737, 1.025254], [2.065465, 2.006878, 2.033266], [2.067391, 5.032944, 3.06499], [3.585633, 3.022223, 3.974088], [1.161357, 2.003681, 13.306793], [2.678844, -0.001665, 12.388802], [2.681021, 3.022703, 11.36752], [1.097369, 1.005741, 10.355438], [9.021184, 9.037416, 9.385213], [2.682889, 2.006878, 8.367266], [1.087406, 0.01375, 7.343778], [1.162721, 3.022223, 6.426444], [2.374177, 0.985836, 5.200266], [3.957671, 9.050385, 14.537468], [5.170819, 7.016391, 15.767686], [5.239666, -0.000848, 16.685954], [3.651106, 8.034849, 17.708353], [2.064214, 6.013708, 0.04304], [5.23357, 9.037416, 1.015318], [3.64443, 7.016487, 2.021082], [3.660948, 0.01375, 3.056754], [5.163503, 8.03306, 3.962296], [2.745323, 7.014875, 13.305487], [4.260187, 5.008845, 12.389698], [4.265164, 8.035033, 11.365613], [2.68414, 6.013708, 10.357492], [1.09859, 4.021737, 9.375278], [4.270223, 7.010796, 8.368891], [2.680963, 5.032944, 7.335542], [2.751958, 8.034367, 6.431718], [3.979568, 6.022765, 5.202972], [5.542397, 4.039386, 14.535848], [6.755504, 2.00459, 15.769547], [6.825618, 5.009556, 16.680333], [5.237079, 3.02266, 17.710626], [3.650984, 1.005741, 0.045093], [6.822012, 4.021772, 1.01251], [5.23972, 1.998563, 2.032127], [5.223551, 5.034145, 3.025952], [6.745569, 3.040512, 3.967761], [4.329614, 2.004456, 13.304786], [5.845787, -0.000454, 12.387938], [5.849448, 3.024079, 11.366466], [4.266316, 1.004188, 10.354064], [2.683809, 9.032188, 9.375291], [5.850619, 2.003187, 8.36804], [4.265729, 0.017974, 7.341248], [4.338664, 3.034248, 6.431313], [5.537889, 0.996609, 5.195318], [7.127377, 9.050211, 14.537869], [8.339026, 7.017953, 15.769525], [8.408966, -0.000454, 16.6878], [6.82144, 8.033933, 17.712505], [5.233732, 6.016236, 0.031817], [8.404491, 9.033225, 1.02459], [6.810351, 7.014896, 2.027286], [6.830605, 0.01655, 3.064335], [8.337248, 8.020135, 3.969094], [5.915727, 7.017953, 13.306213], [7.429135, 5.009556, 12.395405], [7.433313, 8.033933, 11.363232], [5.851199, 6.015305, 10.366111], [4.262819, 4.020091, 9.379914], [7.444403, 7.014896, 8.373246], [5.853222, 5.02542, 7.376223], [5.917505, 8.020135, 6.431437], [7.127377, 5.915094, 5.200266], [8.712356, 4.039386, 14.53989], [0.41874, 2.004456, 15.770951], [0.488167, 5.008845, 16.68604], [8.405305, 3.024079, 17.709271], [6.820527, 1.003843, 0.044604], [0.485534, 4.020091, 1.020618], [8.404134, 2.003187, 2.032491], [8.401532, 5.02542, 3.024308], [0.40969, 3.034248, 3.969218], [7.499249, 2.00459, 13.30619], [9.015088, -0.000848, 12.389783], [9.017675, 3.02266, 11.365111], [7.434227, 1.003843, 10.355927], [5.850263, 9.033225, 9.375941], [9.015033, 1.998563, 8.368404], [7.424149, 0.01655, 7.336197], [7.509185, 3.040512, 6.43277], [8.716865, 0.996609, 5.205213], [0.790682, 9.050385, 14.538269], [2.00303, 7.014875, 15.770251], [2.06951, -0.001665, 16.686935], [0.48319, 8.035033, 17.710124], [8.403554, 6.015305, 0.03442], [2.064544, 9.032188, 1.02524], [0.478131, 7.010796, 2.03164], [0.482625, 0.017974, 3.059284], [1.996395, 8.034367, 3.968814], [9.083934, 7.016391, 13.308051], [1.092615, 5.007577, 12.389043], [1.097247, 8.034849, 11.367384], [9.021022, 6.016236, 10.368715], [7.432742, 4.021772, 9.388021], [1.103923, 7.016487, 8.379449], [9.031202, 5.034145, 7.374579], [9.09125, 8.03306, 6.438236], [0.768785, 6.022765, 5.19756]]}}, {"cell": "Σ5(310) tilt boundary with one Al", "site": "in place of one W, 0.1 Å from site 3, 13 neighbours at 2.72–3.18 Å and the next at 4.11", "energy_from_the_grain_eV": 0.053, "k_mesh": [4, 3, 2], "energy_eV": -1113022.8354144576, "stress_GPa": [[5.5515, -0.0856, -0.0354], [-0.0856, 3.5974, 0.0444], [-0.0354, 0.0444, 0.3756]], "total_site_moment_bohr_magnetons": 0.0, "start_made_by": "relaxation in the learned potential PET-OMat", "start_angstrom": {"symbols": ["W", "W", "W", "W", "W", "W", "W", "W", "W", "W", "W", "W", "W", "W", "W", "W", "W", "W", "W", "W", "W", "W", "W", "W", "W", "W", "W", "W", "W", "W", "W", "W", "W", "W", "W", "W", "W", "W", "W", "W", "W", "W", "W", "W", "W", "W", "W", "W", "W", "W", "W", "W", "W", "W", "W", "W", "W", "W", "W", "W", "W", "Al", "W", "W", "W", "W", "W", "W", "W", "W", "W", "W", "W", "W", "W", "W", "W", "W", "W", "W", "W", "W", "W", "W", "W", "W", "W", "W", "W", "W", "W", "W", "W", "W", "W", "W", "W", "W", "W", "W", "W", "W", "W", "W", "W", "W", "W", "W"], "cell": [[9.5064, 0.0, 0.0], [0.0, 10.020625, 0.0], [0.0, 0.0, 18.675206]], "positions": [[2.373577, 4.042465, 14.539325], [3.595274, 2.009527, 15.769963], [3.66202, 5.014174, 16.687699], [2.077326, 3.027001, 17.71195], [0.491974, 1.006717, 0.039202], [3.659509, 4.024156, 1.022874], [2.078384, 2.004107, 2.027206], [2.079987, 5.030291, 3.054448], [3.594484, 3.014864, 3.964408], [1.153712, 2.004718, 13.304082], [2.669817, -0.000897, 12.390804], [2.672163, 3.022891, 11.365027], [1.088695, 1.003166, 10.357638], [9.011656, 9.030903, 9.3783], [2.673233, 2.001616, 8.371639], [1.087571, 0.017301, 7.347162], [1.160499, 3.02167, 6.427294], [2.376704, 0.979545, 5.200378], [3.958053, 9.048954, 14.540778], [5.179633, 7.01902, 15.773154], [5.246901, 0.004075, 16.681405], [3.660795, 8.038086, 17.71449], [2.074541, 6.024113, 0.044025], [5.227496, 9.025729, 1.006348], [3.658263, 7.012763, 2.031798], [3.682182, 0.016148, 3.047312], [5.150032, 8.028026, 3.973046], [2.737075, 7.013675, 13.303705], [4.2545, 5.008717, 12.390187], [4.256895, 8.032977, 11.365557], [2.673981, 6.012605, 10.357954], [1.090166, 4.020455, 9.377525], [4.255935, 7.010677, 8.371313], [2.672588, 5.025601, 7.349567], [2.74023, 8.031239, 6.428601], [3.960268, 5.995815, 5.200159], [5.543511, 4.040599, 14.538206], [6.76593, 2.005734, 15.780466], [6.830885, 5.012984, 16.684811], [5.246396, 3.028465, 17.70564], [3.657799, 1.007002, 0.039158], [6.82693, 4.036858, 1.022973], [5.232134, 2.020856, 2.014469], [5.255111, 5.021447, 3.064187], [6.77162, 2.970823, 3.950465], [4.322235, 2.003722, 13.304841], [5.83899, -0.000916, 12.390424], [5.841271, 3.022082, 11.365888], [4.25827, 1.001891, 10.35836], [2.672253, 9.029262, 9.381724], [5.843886, 1.999179, 8.371059], [4.255225, 0.014945, 7.350543], [4.333901, 3.004425, 6.42363], [5.525565, 0.952175, 5.23823], [7.126722, 9.051332, 14.539018], [8.347974, 7.01961, 15.772824], [8.414413, 0.004022, 16.681661], [6.829391, 8.038196, 17.710669], [5.245061, 6.013301, 0.045315], [8.420871, 9.02702, 1.00946], [6.822155, 7.044264, 2.040433], [6.836075, 0.067435, 3.034569], [8.32889, 8.032987, 3.985819], [5.906107, 7.014417, 13.305163], [7.42293, 5.009601, 12.390329], [7.425261, 8.033184, 11.365442], [5.842736, 6.012196, 10.357738], [4.259585, 4.019307, 9.377394], [7.427623, 7.010514, 8.371632], [5.840689, 5.023112, 7.346099], [5.913467, 8.025573, 6.428773], [7.126358, 5.990931, 5.191316], [8.711163, 4.043001, 14.538238], [0.425877, 2.010183, 15.769543], [0.493064, 5.014586, 16.688275], [8.414063, 3.029718, 17.703165], [6.828198, 0.997221, 0.07206], [0.488924, 4.024564, 1.022445], [8.434781, 2.03238, 2.005709], [8.414569, 5.033706, 3.061736], [0.428188, 3.019868, 3.960888], [7.491017, 2.004633, 13.306643], [9.006952, -0.000202, 12.390538], [9.009247, 3.022677, 11.365445], [7.42742, 1.002246, 10.355615], [5.842631, 9.028738, 9.378269], [9.009763, 2.002869, 8.368971], [7.4257, 0.013177, 7.339676], [7.493832, 3.024457, 6.431441], [8.742388, 1.012076, 5.229898], [0.788231, 9.051112, 14.540302], [2.009175, 7.017519, 15.765894], [2.077511, 0.001497, 16.686198], [0.491697, 8.037841, 17.714766], [8.410633, 6.015461, 0.045181], [2.071143, 9.035781, 1.021815], [0.483052, 7.015492, 2.036693], [0.46167, 0.016942, 3.052824], [2.002281, 8.041413, 3.963402], [9.074765, 7.015006, 13.305166], [1.084971, 5.009278, 12.390306], [1.086865, 8.033455, 11.36507], [9.011755, 6.012467, 10.357989], [7.427281, 4.019791, 9.379188], [1.089487, 7.010995, 8.369747], [9.010378, 5.025794, 7.346717], [9.079965, 8.028306, 6.42662], [0.790924, 5.996987, 5.196531]]}, "relaxed_by_dft_angstrom": {"symbols": ["W", "W", "W", "W", "W", "W", "W", "W", "W", "W", "W", "W", "W", "W", "W", "W", "W", "W", "W", "W", "W", "W", "W", "W", "W", "W", "W", "W", "W", "W", "W", "W", "W", "W", "W", "W", "W", "W", "W", "W", "W", "W", "W", "W", "W", "W", "W", "W", "W", "W", "W", "W", "W", "W", "W", "W", "W", "W", "W", "W", "W", "Al", "W", "W", "W", "W", "W", "W", "W", "W", "W", "W", "W", "W", "W", "W", "W", "W", "W", "W", "W", "W", "W", "W", "W", "W", "W", "W", "W", "W", "W", "W", "W", "W", "W", "W", "W", "W", "W", "W", "W", "W", "W", "W", "W", "W", "W", "W"], "cell": [[9.5064, 0.0, 0.0], [0.0, 10.020625, 0.0], [0.0, 0.0, 18.675206]], "positions": [[2.372178, 4.043413, 14.537487], [3.593812, 2.009336, 15.77123], [3.660125, 5.013564, 16.687597], [2.075022, 3.030875, 17.711202], [0.492242, 1.008987, 0.036299], [3.655084, 4.028771, 1.021507], [2.074783, 2.004029, 2.028468], [2.077057, 5.028878, 3.056836], [3.586766, 3.014328, 3.970249], [1.157424, 2.004672, 13.304505], [2.672008, -0.001493, 12.391158], [2.673501, 3.022292, 11.366193], [1.089992, 1.004079, 10.35825], [9.011385, 9.033227, 9.376526], [2.677177, 2.003118, 8.370634], [1.084518, 0.019736, 7.34965], [1.173069, 3.019224, 6.426324], [2.375376, 0.975818, 5.198743], [3.9566, 9.042973, 14.539442], [5.177114, 7.014487, 15.774728], [5.244487, 0.004907, 16.676668], [3.653094, 8.037067, 17.707022], [2.074851, 6.026083, 0.043351], [5.221535, 9.026441, 0.998236], [3.660036, 7.011696, 2.03812], [3.689777, 0.019437, 3.047281], [5.164312, 8.03422, 3.977331], [2.738936, 7.01215, 13.304974], [4.256832, 5.006287, 12.390012], [4.257372, 8.032397, 11.365494], [2.673539, 6.012106, 10.357876], [1.092273, 4.020174, 9.376923], [4.255075, 7.007731, 8.373894], [2.67772, 5.023068, 7.343473], [2.732698, 8.030091, 6.433438], [3.958044, 6.009282, 5.203715], [5.542784, 4.039083, 14.537981], [6.763152, 2.002728, 15.779815], [6.828682, 5.012145, 16.685842], [5.24529, 3.029282, 17.704418], [3.652857, 1.009806, 0.03592], [6.826067, 4.040241, 1.024872], [5.22265, 2.026436, 2.010669], [5.255182, 5.019402, 3.070008], [6.780166, 2.964424, 3.947591], [4.325423, 2.003192, 13.306846], [5.8413, -0.002656, 12.390656], [5.84321, 3.020894, 11.36683], [4.259581, 1.001379, 10.358505], [2.673363, 9.030695, 9.382024], [5.846826, 1.998234, 8.372617], [4.252815, 0.012779, 7.350295], [4.344568, 2.999018, 6.421257], [5.531026, 0.930359, 5.236396], [7.126488, 9.049729, 14.535852], [8.343258, 7.018691, 15.772143], [8.41154, 0.004224, 16.678184], [6.82631, 8.036571, 17.708353], [5.243283, 6.015672, 0.048359], [8.428024, 9.027208, 1.005409], [6.819313, 7.049841, 2.040949], [6.837651, 0.057023, 3.008576], [8.340515, 8.036675, 3.989756], [5.907575, 7.014901, 13.307869], [7.42493, 5.008863, 12.39135], [7.426289, 8.032929, 11.366431], [5.842929, 6.011744, 10.358999], [4.260997, 4.017239, 9.375562], [7.428748, 7.009123, 8.376215], [5.842137, 5.024013, 7.346849], [5.901299, 8.01724, 6.443117], [7.127814, 5.996422, 5.194973], [8.708898, 4.045499, 14.538285], [0.421965, 2.010184, 15.770746], [0.490225, 5.015304, 16.690471], [8.410665, 3.030538, 17.700047], [6.827687, 0.998912, 0.070037], [0.488847, 4.026645, 1.021592], [8.429385, 2.036937, 2.002113], [8.410504, 5.036953, 3.062251], [0.424281, 3.022959, 3.96597], [7.496039, 2.004882, 13.306257], [9.009687, -0.000768, 12.388958], [9.010646, 3.022422, 11.366298], [7.428471, 1.002864, 10.354665], [5.844099, 9.02946, 9.378005], [9.011594, 2.005324, 8.368347], [7.420508, 0.011192, 7.333382], [7.492496, 3.032398, 6.431753], [8.747902, 1.007705, 5.235889], [0.785189, 9.051501, 14.539455], [2.004102, 7.016719, 15.763784], [2.075685, 0.003714, 16.685769], [0.491813, 8.038106, 17.710622], [8.409019, 6.015832, 0.045716], [2.073593, 9.039739, 1.024113], [0.488124, 7.011137, 2.038512], [0.46192, 0.01627, 3.053956], [2.007273, 8.036939, 3.964501], [9.07774, 7.016289, 13.307159], [1.086348, 5.007775, 12.389915], [1.087403, 8.033319, 11.36508], [9.012128, 6.013111, 10.358476], [7.429504, 4.020207, 9.379385], [1.09002, 7.007925, 8.372617], [9.012316, 5.027655, 7.344829], [9.072764, 8.03192, 6.432231], [0.785206, 6.005895, 5.200505]]}}, {"cell": "clean Σ5(210) tilt boundary", "k_mesh": [4, 5, 2], "energy_eV": -873348.3189772194, "stress_GPa": [[3.3706, -0.0, -0.0], [-0.0, 5.5311, -0.2072], [-0.0, -0.2072, -0.4242]], "total_site_moment_bohr_magnetons": 0.0, "start_made_by": "relaxation in the learned potential PET-OMat", "start_angstrom": {"symbols": ["W", "W", "W", "W", "W", "W", "W", "W", "W", "W", "W", "W", "W", "W", "W", "W", "W", "W", "W", "W", "W", "W", "W", "W", "W", "W", "W", "W", "W", "W", "W", "W", "W", "W", "W", "W", "W", "W", "W", "W", "W", "W", "W", "W", "W", "W", "W", "W", "W", "W", "W", "W", "W", "W", "W", "W", "W", "W", "W", "W", "W", "W", "W", "W", "W", "W", "W", "W", "W", "W", "W", "W", "W", "W", "W", "W", "W", "W", "W", "W", "W", "W", "W", "W"], "cell": [[9.5064, 0.0, 0.0], [0.0, 7.085652, -0.0], [0.0, 3.306638, 20.520443]], "positions": [[3.970209, 3.600212, 15.519647], [0.779628, 8.123897, 16.835357], [2.358479, 5.814654, 17.08991], [0.761426, 3.705088, 18.057112], [2.355851, 8.637612, 18.879548], [0.770476, 6.485884, 19.421484], [2.352271, 4.395196, 20.117152], [0.767871, 5.997324, 0.43363], [2.354876, 3.906635, 1.129298], [0.771451, 1.754907, 1.671234], [2.345826, 6.687431, 2.49367], [0.774079, 4.577866, 3.460872], [2.364028, 2.268622, 3.715425], [8.723409, 6.792307, 5.031135], [2.373225, 8.440734, 14.781387], [0.788469, 6.260238, 14.281491], [2.377151, 4.167662, 13.43645], [0.790632, 9.103131, 12.713477], [2.374877, 6.957608, 12.073892], [0.790309, 4.85036, 11.343354], [2.374733, 2.725587, 10.60598], [0.790333, 7.666932, 9.944802], [2.374709, 5.542159, 9.207428], [0.790477, 3.434911, 8.47689], [2.375032, 1.289388, 7.837305], [0.792751, 6.224857, 7.114332], [2.372869, 4.132281, 6.269291], [0.788825, 1.951785, 5.769395], [7.139009, 3.600212, 15.519647], [3.948428, 8.123897, 16.835357], [5.527279, 5.814654, 17.08991], [3.930226, 3.705088, 18.057112], [5.524651, 8.637612, 18.879548], [3.939276, 6.485884, 19.421484], [5.521071, 4.395196, 20.117152], [3.936671, 5.997324, 0.43363], [5.523676, 3.906635, 1.129298], [3.940251, 1.754907, 1.671234], [5.514626, 6.687431, 2.49367], [3.942879, 4.577866, 3.460872], [5.532828, 2.268622, 3.715425], [2.385809, 6.792307, 5.031135], [5.542025, 8.440734, 14.781387], [3.957269, 6.260238, 14.281491], [5.545951, 4.167662, 13.43645], [3.959432, 9.103131, 12.713477], [5.543677, 6.957608, 12.073892], [3.959109, 4.85036, 11.343354], [5.543533, 2.725587, 10.60598], [3.959133, 7.666932, 9.944802], [5.543509, 5.542159, 9.207428], [3.959277, 3.434911, 8.47689], [5.543832, 1.289388, 7.837305], [3.961551, 6.224857, 7.114332], [5.541669, 4.132281, 6.269291], [3.957625, 1.951785, 5.769395], [0.801409, 3.600212, 15.519647], [7.117228, 8.123897, 16.835357], [8.696079, 5.814654, 17.08991], [7.099026, 3.705088, 18.057112], [8.693451, 8.637612, 18.879548], [7.108076, 6.485884, 19.421484], [8.689871, 4.395196, 20.117152], [7.105471, 5.997324, 0.43363], [8.692476, 3.906635, 1.129298], [7.109051, 1.754907, 1.671234], [8.683426, 6.687431, 2.49367], [7.111679, 4.577866, 3.460872], [8.701628, 2.268622, 3.715425], [5.554609, 6.792307, 5.031135], [8.710825, 8.440734, 14.781387], [7.126069, 6.260238, 14.281491], [8.714751, 4.167662, 13.43645], [7.128232, 9.103131, 12.713477], [8.712477, 6.957608, 12.073892], [7.127909, 4.85036, 11.343354], [8.712333, 2.725587, 10.60598], [7.127933, 7.666932, 9.944802], [8.712309, 5.542159, 9.207428], [7.128077, 3.434911, 8.47689], [8.712632, 1.289388, 7.837305], [7.130351, 6.224857, 7.114332], [8.710469, 4.132281, 6.269291], [7.126425, 1.951785, 5.769395]]}, "relaxed_by_dft_angstrom": {"symbols": ["W", "W", "W", "W", "W", "W", "W", "W", "W", "W", "W", "W", "W", "W", "W", "W", "W", "W", "W", "W", "W", "W", "W", "W", "W", "W", "W", "W", "W", "W", "W", "W", "W", "W", "W", "W", "W", "W", "W", "W", "W", "W", "W", "W", "W", "W", "W", "W", "W", "W", "W", "W", "W", "W", "W", "W", "W", "W", "W", "W", "W", "W", "W", "W", "W", "W", "W", "W", "W", "W", "W", "W", "W", "W", "W", "W", "W", "W", "W", "W", "W", "W", "W", "W"], "cell": [[9.5064, 0.0, 0.0], [0.0, 7.085652, 0.0], [0.0, 3.306638, 20.520443]], "positions": [[3.996915, 3.588903, 15.539296], [0.775267, 8.171619, 16.817255], [2.34788, 5.810677, 17.122332], [0.736823, 3.701571, 18.064305], [2.341086, 8.6205, 18.886133], [0.757346, 6.487982, 19.422564], [2.335511, 4.38627, 20.125752], [0.751111, 6.006249, 0.42503], [2.341746, 3.904537, 1.128218], [0.756686, 1.772019, 1.664649], [2.321223, 6.690948, 2.486477], [0.76348, 4.581842, 3.42845], [2.359667, 2.2209, 3.733527], [8.750115, 6.803617, 5.011486], [2.380183, 8.383916, 14.762069], [0.794782, 6.221426, 14.262288], [2.389247, 4.145923, 13.441897], [0.799712, 9.100869, 12.711982], [2.382005, 6.95183, 12.055969], [0.797826, 4.84338, 11.342468], [2.383155, 2.723658, 10.603787], [0.798755, 7.668861, 9.946995], [2.382226, 5.549139, 9.208314], [0.797605, 3.440689, 8.494813], [2.384112, 1.29165, 7.8388], [0.804847, 6.246596, 7.108885], [2.379182, 4.171093, 6.288494], [0.795783, 2.008603, 5.788713], [7.165715, 3.588903, 15.539296], [3.944067, 8.171619, 16.817255], [5.51668, 5.810677, 17.122332], [3.905623, 3.701571, 18.064305], [5.509886, 8.6205, 18.886133], [3.926146, 6.487982, 19.422564], [5.504311, 4.38627, 20.125752], [3.919911, 6.006249, 0.42503], [5.510546, 3.904537, 1.128218], [3.925486, 1.772019, 1.664649], [5.490023, 6.690948, 2.486477], [3.93228, 4.581842, 3.42845], [5.528467, 2.2209, 3.733527], [2.412515, 6.803617, 5.011486], [5.548983, 8.383916, 14.762069], [3.963582, 6.221426, 14.262288], [5.558047, 4.145923, 13.441897], [3.968512, 9.100869, 12.711982], [5.550805, 6.95183, 12.055969], [3.966626, 4.84338, 11.342468], [5.551955, 2.723658, 10.603787], [3.967555, 7.668861, 9.946995], [5.551026, 5.549139, 9.208314], [3.966405, 3.440689, 8.494813], [5.552912, 1.29165, 7.8388], [3.973647, 6.246596, 7.108885], [5.547982, 4.171093, 6.288494], [3.964583, 2.008603, 5.788713], [0.828115, 3.588903, 15.539296], [7.112867, 8.171619, 16.817255], [8.68548, 5.810677, 17.122332], [7.074423, 3.701571, 18.064305], [8.678686, 8.6205, 18.886133], [7.094946, 6.487982, 19.422564], [8.673111, 4.38627, 20.125752], [7.088711, 6.006249, 0.42503], [8.679346, 3.904537, 1.128218], [7.094286, 1.772019, 1.664649], [8.658823, 6.690948, 2.486477], [7.10108, 4.581842, 3.42845], [8.697267, 2.2209, 3.733527], [5.581315, 6.803617, 5.011486], [8.717783, 8.383916, 14.762069], [7.132382, 6.221426, 14.262288], [8.726847, 4.145923, 13.441897], [7.137312, 9.100869, 12.711982], [8.719605, 6.95183, 12.055969], [7.135426, 4.84338, 11.342468], [8.720755, 2.723658, 10.603787], [7.136355, 7.668861, 9.946995], [8.719826, 5.549139, 9.208314], [7.135205, 3.440689, 8.494813], [8.721712, 1.29165, 7.8388], [7.142447, 6.246596, 7.108885], [8.716782, 4.171093, 6.288494], [7.133383, 2.008603, 5.788713]]}}, {"cell": "Σ5(210) tilt boundary with one Al", "site": "in place of one W, 0.2 Å from site 2, 12 neighbours at 2.56–3.21 Å and the next at 4.20", "energy_from_the_grain_eV": -0.798, "k_mesh": [4, 5, 2], "energy_eV": -863492.3006664828, "stress_GPa": [[3.9257, 0.0467, -0.1999], [0.0467, 5.4889, 0.1775], [-0.1999, 0.1775, 0.9804]], "total_site_moment_bohr_magnetons": 0.0, "start_made_by": "relaxation in the learned potential PET-OMat", "start_angstrom": {"symbols": ["W", "W", "W", "W", "W", "W", "W", "W", "W", "W", "W", "W", "W", "W", "W", "W", "W", "W", "W", "W", "W", "W", "W", "W", "W", "W", "W", "W", "W", "W", "W", "W", "W", "W", "W", "W", "W", "W", "W", "W", "W", "W", "W", "W", "W", "W", "W", "W", "W", "W", "W", "W", "W", "W", "W", "W", "W", "W", "W", "W", "W", "W", "W", "W", "W", "W", "W", "W", "Al", "W", "W", "W", "W", "W", "W", "W", "W", "W", "W", "W", "W", "W", "W", "W"], "cell": [[9.5064, 0.0, 0.0], [0.0, 7.085652, 0.0], [0.0, 3.306638, 20.520443]], "positions": [[4.018166, 3.585311, 15.542975], [0.769837, 8.178665, 16.828305], [2.336174, 5.812763, 17.1366], [0.709523, 3.708128, 18.082262], [2.325606, 8.630326, 18.897893], [0.739986, 6.497332, 19.441641], [2.31434, 4.395948, 20.146443], [0.72705, 6.015687, 0.450227], [2.320336, 3.921617, 1.142249], [0.744227, 1.791153, 1.686445], [2.293544, 6.723235, 2.488625], [0.773792, 4.643924, 3.515507], [2.383977, 2.266722, 3.740789], [8.790805, 6.865332, 5.029816], [2.386796, 8.369127, 14.765946], [0.80265, 6.208916, 14.266822], [2.401697, 4.129217, 13.44299], [0.810639, 9.082701, 12.711791], [2.393444, 6.933333, 12.054518], [0.809176, 4.8242, 11.339987], [2.395994, 2.700591, 10.601582], [0.810046, 7.646313, 9.936135], [2.395443, 5.528677, 9.202524], [0.811994, 3.417324, 8.49255], [2.396338, 1.267857, 7.830584], [0.818918, 6.219689, 7.083739], [2.388093, 4.152955, 6.294059], [0.811118, 2.004278, 5.780941], [7.184378, 3.587134, 15.551227], [3.941215, 8.174968, 16.826564], [5.507432, 5.812672, 17.135724], [3.883308, 3.708858, 18.063825], [5.499447, 8.630868, 18.89709], [3.910122, 6.495641, 19.432651], [5.488968, 4.396867, 20.143776], [3.900273, 6.017028, 0.430992], [5.499604, 3.922846, 1.138882], [3.909846, 1.792348, 1.671449], [5.461978, 6.724995, 2.480815], [3.9251, 4.621965, 3.42369], [5.501266, 2.267042, 3.737522], [2.43726, 6.816494, 5.007306], [5.557521, 8.369311, 14.765983], [3.972335, 6.209034, 14.264967], [5.572799, 4.129416, 13.442698], [3.98009, 9.083126, 12.713428], [5.563064, 6.933334, 12.054475], [3.979168, 4.822498, 11.339566], [5.565731, 2.70032, 10.600796], [3.981535, 7.643258, 9.946011], [5.566634, 5.528755, 9.201464], [3.980786, 3.415468, 8.495217], [5.572299, 1.267241, 7.827859], [3.992677, 6.21898, 7.095133], [5.568841, 4.150503, 6.292563], [3.97625, 1.989037, 5.789279], [0.852969, 3.586854, 15.552608], [7.112836, 8.180294, 16.828149], [8.675417, 5.814915, 17.138715], [7.06022, 3.708744, 18.080761], [8.666128, 8.620951, 18.917387], [7.082051, 6.497902, 19.438656], [8.655841, 4.40963, 20.156176], [7.075321, 6.016185, 0.447057], [8.664575, 3.92076, 1.21633], [7.072675, 1.797257, 1.67947], [8.622437, 6.748122, 2.493759], [7.079619, 4.645634, 3.509315], [8.693619, 2.355012, 3.730759], [5.612845, 6.818926, 5.000603], [8.725461, 8.371122, 14.765592], [7.142271, 6.209143, 14.266977], [8.740694, 4.129818, 13.446762], [7.149317, 9.082529, 12.711498], [8.731275, 6.932529, 12.051537], [7.148747, 4.824169, 11.339593], [8.733788, 2.702791, 10.601086], [7.152122, 7.645792, 9.934954], [8.733262, 5.52508, 9.188834], [7.148634, 3.416625, 8.491029], [8.736358, 1.282358, 7.821201], [7.165024, 6.218927, 7.079081], [8.728904, 4.141792, 6.246591], [7.143413, 1.996278, 5.775366]]}, "relaxed_by_dft_angstrom": {"symbols": ["W", "W", "W", "W", "W", "W", "W", "W", "W", "W", "W", "W", "W", "W", "W", "W", "W", "W", "W", "W", "W", "W", "W", "W", "W", "W", "W", "W", "W", "W", "W", "W", "W", "W", "W", "W", "W", "W", "W", "W", "W", "W", "W", "W", "W", "W", "W", "W", "W", "W", "W", "W", "W", "W", "W", "W", "W", "W", "W", "W", "W", "W", "W", "W", "W", "W", "W", "W", "Al", "W", "W", "W", "W", "W", "W", "W", "W", "W", "W", "W", "W", "W", "W", "W"], "cell": [[9.5064, 0.0, 0.0], [0.0, 7.085652, 0.0], [0.0, 3.306638, 20.520443]], "positions": [[4.179063, 3.588032, 15.568823], [0.728175, 8.169029, 16.826358], [2.260042, 5.847536, 17.145332], [0.537745, 3.720942, 18.08452], [2.208737, 8.651679, 18.896949], [0.626297, 6.522511, 19.462066], [2.181164, 4.419556, 20.147218], [0.591542, 6.034536, 0.468893], [2.210295, 3.939598, 1.152896], [0.630911, 1.806024, 1.704858], [2.125074, 6.731297, 2.498006], [0.736552, 4.665823, 3.642904], [2.35052, 2.250933, 3.736669], [8.937703, 6.897005, 4.99827], [2.431482, 8.367791, 14.757691], [0.847346, 6.189248, 14.269314], [2.48995, 4.113958, 13.433269], [0.881878, 9.07047, 12.707195], [2.458432, 6.918772, 12.052409], [0.875541, 4.811548, 11.335187], [2.466895, 2.686548, 10.59585], [0.881819, 7.630777, 9.927335], [2.46164, 5.513235, 9.196585], [0.881365, 3.406454, 8.483689], [2.468544, 1.251416, 7.824081], [0.900004, 6.19592, 7.058326], [2.449781, 4.13282, 6.285615], [0.860671, 1.978307, 5.784542], [7.357196, 3.594786, 15.574176], [3.899613, 8.163565, 16.826798], [5.43455, 5.834468, 17.137912], [3.706835, 3.721726, 18.063012], [5.386227, 8.653684, 18.891994], [3.7944, 6.514989, 19.443975], [5.355547, 4.417497, 20.137996], [3.764848, 6.031904, 0.430505], [5.384304, 3.943858, 1.138344], [3.801652, 1.804373, 1.672278], [5.270814, 6.744774, 2.48545], [3.867677, 4.604877, 3.433132], [5.490293, 2.248029, 3.727296], [2.636919, 6.794048, 4.98159], [5.602967, 8.36854, 14.758897], [4.017308, 6.193921, 14.261427], [5.660237, 4.117505, 13.437202], [4.051016, 9.073414, 12.709205], [5.627543, 6.919653, 12.05167], [4.04618, 4.811029, 11.335845], [5.638649, 2.688494, 10.596407], [4.053519, 7.63185, 9.942111], [5.636021, 5.514245, 9.196425], [4.049765, 3.402921, 8.489549], [5.646533, 1.255944, 7.823971], [4.079589, 6.203325, 7.104795], [5.621487, 4.129895, 6.285493], [4.032346, 1.961646, 5.787387], [1.026323, 3.595824, 15.579993], [7.077019, 8.179509, 16.825707], [8.601839, 5.848156, 17.143733], [6.883324, 3.720946, 18.080819], [8.553493, 8.643083, 18.917399], [6.968484, 6.521215, 19.445205], [8.530816, 4.429493, 20.14765], [6.941667, 6.03188, 0.452055], [8.556494, 3.950728, 1.226865], [6.968144, 1.820184, 1.6655], [8.43018, 6.785058, 2.501118], [7.026537, 4.670325, 3.531562], [8.657398, 2.45215, 3.720835], [5.749871, 6.783137, 4.97852], [8.771581, 8.371364, 14.757005], [7.189274, 6.192228, 14.268669], [8.829969, 4.113992, 13.436363], [7.219974, 9.072497, 12.708472], [8.796371, 6.918498, 12.047284], [7.216584, 4.812672, 11.335571], [8.804919, 2.691542, 10.595659], [7.222932, 7.632692, 9.930244], [8.802713, 5.509516, 9.179967], [7.220618, 3.405481, 8.479815], [8.806106, 1.268743, 7.820656], [7.258469, 6.201412, 7.068489], [8.781904, 4.114442, 6.23139], [7.199256, 1.957974, 5.768504]]}}, {"cell": "Σ5(210) tilt boundary with one Al", "site": "in place of one W, 0.0 Å from site 1, 12 neighbours at 2.61–3.32 Å and the next at 3.91", "energy_from_the_grain_eV": -0.746, "k_mesh": [4, 5, 2], "energy_eV": -863492.270181314, "stress_GPa": [[3.6618, 0.009, -0.3379], [0.009, 5.5487, -0.3091], [-0.3379, -0.3091, -0.3712]], "total_site_moment_bohr_magnetons": 0.0, "start_made_by": "relaxation in the learned potential PET-OMat", "start_angstrom": {"symbols": ["W", "W", "W", "W", "W", "W", "W", "W", "W", "W", "W", "W", "W", "W", "W", "W", "W", "W", "W", "W", "W", "W", "W", "W", "W", "W", "W", "W", "Al", "W", "W", "W", "W", "W", "W", "W", "W", "W", "W", "W", "W", "W", "W", "W", "W", "W", "W", "W", "W", "W", "W", "W", "W", "W", "W", "W", "W", "W", "W", "W", "W", "W", "W", "W", "W", "W", "W", "W", "W", "W", "W", "W", "W", "W", "W", "W", "W", "W", "W", "W", "W", "W", "W", "W"], "cell": [[9.5064, 0.0, 0.0], [0.0, 7.085652, 0.0], [0.0, 3.306638, 20.520443]], "positions": [[3.945194, 3.564687, 15.532265], [0.772601, 8.161691, 16.818446], [2.358792, 5.797097, 17.12835], [0.7601, 3.696947, 18.067386], [2.354617, 8.614619, 18.882834], [0.769338, 6.480504, 19.41868], [2.352606, 4.38126, 20.131252], [0.767532, 6.000527, 0.424081], [2.35625, 3.900109, 1.128428], [0.77229, 1.769247, 1.670415], [2.344732, 6.688535, 2.489086], [0.774549, 4.583484, 3.428906], [2.365046, 2.222866, 3.738225], [8.729848, 6.806209, 5.01665], [2.376403, 8.373558, 14.767568], [0.78459, 6.228369, 14.272604], [2.381547, 4.151089, 13.445174], [0.794075, 9.105245, 12.713276], [2.376568, 6.956962, 12.063351], [0.792866, 4.850986, 11.352274], [2.377864, 2.728782, 10.614219], [0.793842, 7.674139, 9.9514], [2.376955, 5.55518, 9.212943], [0.791975, 3.448126, 8.503058], [2.378525, 1.298909, 7.845964], [0.79672, 6.253676, 7.116699], [2.37575, 4.17827, 6.293968], [0.79139, 2.013856, 5.796012], [7.149384, 3.604036, 15.562066], [3.957492, 8.161691, 16.818446], [5.532943, 5.80099, 17.119089], [3.929365, 3.696947, 18.067386], [5.522523, 8.613205, 18.88477], [3.943162, 6.480504, 19.41868], [5.524735, 4.378922, 20.130192], [3.937681, 6.000527, 0.424081], [5.524895, 3.89834, 1.128862], [3.936945, 1.769247, 1.670415], [5.511467, 6.689364, 2.488231], [3.943036, 4.583484, 3.428906], [5.532617, 2.22302, 3.739408], [2.396184, 6.808076, 5.016013], [5.548164, 8.397334, 14.760868], [3.966911, 6.228369, 14.272604], [5.550915, 4.158177, 13.467938], [3.962976, 9.105245, 12.713276], [5.546072, 6.957709, 12.061584], [3.961045, 4.850986, 11.352274], [5.545749, 2.732188, 10.612889], [3.961886, 7.674139, 9.9514], [5.547089, 5.555286, 9.219892], [3.961162, 3.448126, 8.503058], [5.547476, 1.298323, 7.846629], [3.966375, 6.253676, 7.116699], [5.544841, 4.178819, 6.296186], [3.961417, 2.013856, 5.796012], [0.847175, 3.564687, 15.532265], [7.118246, 8.163609, 16.803482], [8.691042, 5.80099, 17.119089], [7.097932, 3.677247, 18.132313], [8.693112, 8.613205, 18.88477], [7.10945, 6.489224, 19.427076], [8.686877, 4.378922, 20.130192], [7.105806, 5.999586, 0.433023], [8.694005, 3.89834, 1.128862], [7.107817, 1.768628, 1.672293], [8.684398, 6.689364, 2.488231], [7.111992, 4.580652, 3.433179], [8.703875, 2.22302, 3.739408], [5.568921, 6.806209, 5.01665], [8.711042, 8.397334, 14.760868], [7.12895, 6.217648, 14.249169], [8.718579, 4.158177, 13.467938], [7.131725, 9.116077, 12.731105], [8.713465, 6.957709, 12.061584], [7.130155, 4.843771, 11.353876], [8.71638, 2.732188, 10.612889], [7.131064, 7.679636, 9.962901], [8.713222, 5.555286, 9.219892], [7.129768, 3.446954, 8.502492], [8.715975, 1.298323, 7.846629], [7.134747, 6.255658, 7.12195], [8.713059, 4.178819, 6.296186], [7.129603, 2.014688, 5.79507]]}, "relaxed_by_dft_angstrom": {"symbols": ["W", "W", "W", "W", "W", "W", "W", "W", "W", "W", "W", "W", "W", "W", "W", "W", "W", "W", "W", "W", "W", "W", "W", "W", "W", "W", "W", "W", "Al", "W", "W", "W", "W", "W", "W", "W", "W", "W", "W", "W", "W", "W", "W", "W", "W", "W", "W", "W", "W", "W", "W", "W", "W", "W", "W", "W", "W", "W", "W", "W", "W", "W", "W", "W", "W", "W", "W", "W", "W", "W", "W", "W", "W", "W", "W", "W", "W", "W", "W", "W", "W", "W", "W", "W"], "cell": [[9.5064, 0.0, 0.0], [0.0, 7.085652, 0.0], [0.0, 3.306638, 20.520443]], "positions": [[4.099047, 3.577577, 15.520314], [0.735833, 8.145915, 16.822176], [2.291857, 5.817719, 17.12841], [0.634291, 3.697862, 18.088065], [2.26113, 8.622326, 18.884304], [0.67652, 6.490246, 19.433943], [2.244465, 4.385638, 20.136096], [0.652805, 5.998016, 0.431916], [2.259332, 3.90276, 1.129786], [0.672358, 1.763729, 1.676781], [2.174918, 6.688499, 2.496179], [0.711561, 4.566903, 3.439206], [2.335381, 2.229592, 3.738851], [8.923311, 6.797846, 4.995298], [2.421332, 8.383683, 14.762991], [0.829329, 6.221641, 14.286588], [2.449077, 4.152768, 13.446973], [0.854825, 9.104224, 12.719507], [2.430756, 6.957564, 12.061379], [0.847726, 4.851302, 11.351901], [2.43751, 2.730685, 10.610683], [0.854973, 7.676166, 9.953603], [2.433392, 5.556815, 9.211827], [0.850542, 3.452467, 8.501865], [2.445765, 1.300442, 7.847283], [0.885664, 6.257328, 7.119562], [2.422403, 4.183574, 6.293595], [0.842777, 2.010157, 5.802738], [7.192813, 3.559136, 15.526256], [3.928894, 8.16757, 16.828159], [5.456203, 5.821552, 17.139531], [3.767295, 3.70215, 18.050336], [5.439446, 8.632463, 18.889502], [3.850195, 6.489795, 19.423206], [5.417455, 4.390003, 20.121596], [3.822013, 6.003972, 0.42532], [5.42672, 3.904027, 1.130665], [3.838183, 1.767435, 1.671794], [5.340236, 6.693486, 2.492091], [3.881207, 4.568834, 3.431775], [5.504839, 2.230149, 3.742577], [2.56292, 6.801949, 4.998758], [5.579291, 8.40249, 14.754284], [4.003871, 6.226737, 14.273982], [5.612714, 4.154252, 13.414455], [4.014156, 9.09843, 12.705562], [5.605468, 6.9531, 12.058231], [4.016968, 4.850659, 11.345783], [5.608941, 2.726896, 10.603432], [4.023927, 7.673488, 9.947456], [5.605763, 5.555518, 9.213149], [4.020385, 3.451842, 8.49862], [5.615447, 1.298203, 7.84285], [4.05225, 6.257431, 7.115674], [5.592042, 4.186626, 6.289846], [4.010197, 2.010112, 5.79938], [1.001644, 3.54711, 15.570363], [7.094998, 8.097359, 16.81208], [8.625709, 5.810843, 17.122516], [6.982901, 3.663418, 18.122875], [8.599491, 8.623722, 18.883774], [7.017161, 6.489295, 19.440304], [8.571261, 4.38406, 20.128488], [6.98882, 6.000135, 0.44626], [8.596722, 3.899489, 1.130065], [7.010022, 1.768202, 1.679034], [8.513789, 6.688393, 2.495901], [7.049333, 4.563205, 3.445189], [8.674321, 2.231892, 3.744399], [5.733986, 6.802758, 4.998058], [8.744111, 8.415122, 14.762257], [7.174101, 6.217824, 14.242095], [8.788106, 4.156838, 13.477383], [7.18597, 9.117441, 12.730597], [8.767096, 6.952477, 12.071086], [7.191534, 4.84594, 11.342874], [8.778278, 2.731011, 10.615159], [7.193555, 7.67684, 9.959479], [8.774524, 5.557411, 9.217992], [7.190448, 3.449031, 8.497178], [8.784945, 1.30047, 7.846224], [7.223748, 6.261117, 7.120089], [8.75968, 4.188306, 6.289762], [7.180481, 2.010014, 5.797181]]}}, {"cell": "Σ5(210) tilt boundary with one Al", "site": "in place of one W, 0.1 Å from site 4, 12 neighbours at 2.60–3.20 Å and the next at 4.05", "energy_from_the_grain_eV": -0.682, "k_mesh": [4, 5, 2], "energy_eV": -863492.2032334022, "stress_GPa": [[3.614, -0.0335, -0.22], [-0.0335, 5.0359, 0.6273], [-0.22, 0.6273, -0.8936]], "total_site_moment_bohr_magnetons": 0.0, "start_made_by": "relaxation in the learned potential PET-OMat", "start_angstrom": {"symbols": ["W", "W", "W", "Al", "W", "W", "W", "W", "W", "W", "W", "W", "W", "W", "W", "W", "W", "W", "W", "W", "W", "W", "W", "W", "W", "W", "W", "W", "W", "W", "W", "W", "W", "W", "W", "W", "W", "W", "W", "W", "W", "W", "W", "W", "W", "W", "W", "W", "W", "W", "W", "W", "W", "W", "W", "W", "W", "W", "W", "W", "W", "W", "W", "W", "W", "W", "W", "W", "W", "W", "W", "W", "W", "W", "W", "W", "W", "W", "W", "W", "W", "W", "W", "W"], "cell": [[9.5064, 0.0, 0.0], [0.0, 7.085652, 0.0], [0.0, 3.306638, 20.520443]], "positions": [[4.005511, 3.581094, 15.571446], [0.780646, 8.045752, 16.859832], [2.375564, 5.669981, 16.546125], [0.760332, 3.692748, 18.101477], [2.351441, 8.562888, 18.910581], [0.77185, 6.410998, 19.440368], [2.350137, 4.333327, 20.151304], [0.768206, 5.960036, 0.431821], [2.353149, 3.855729, 1.143424], [0.770217, 1.724849, 1.687492], [2.345884, 6.655026, 2.503247], [0.774392, 4.558772, 3.426001], [2.363981, 2.199626, 3.749416], [8.73568, 6.807587, 5.026087], [2.375429, 8.444216, 14.794218], [0.79135, 6.303407, 14.231784], [2.379564, 4.21239, 13.497672], [0.794125, 9.16191, 12.734043], [2.378224, 7.016774, 12.062229], [0.792555, 4.898414, 11.370528], [2.377295, 2.781658, 10.628077], [0.793464, 7.723413, 9.95771], [2.376368, 5.595295, 9.228111], [0.792168, 3.485724, 8.512144], [2.378351, 1.332659, 7.858018], [0.797147, 6.283975, 7.130323], [2.375471, 4.200373, 6.299678], [0.792003, 2.035373, 5.810025], [7.124456, 3.581094, 15.571446], [3.935555, 8.09903, 16.841898], [5.527592, 5.741075, 17.214986], [3.927851, 3.62632, 18.117876], [5.523417, 8.563117, 18.898097], [3.92943, 6.423587, 19.424339], [5.521406, 4.327413, 20.152228], [3.938526, 5.947159, 0.445579], [5.52505, 3.857136, 1.138931], [3.940619, 1.730957, 1.681476], [5.513532, 6.654226, 2.501061], [3.943395, 4.555215, 3.452686], [5.533846, 2.205159, 3.754417], [2.394288, 6.807587, 5.026087], [5.545203, 8.431734, 14.79457], [3.961461, 6.28649, 14.252245], [5.550347, 4.209243, 13.464588], [3.960673, 9.160602, 12.733189], [5.545368, 7.016235, 12.060542], [3.959995, 4.897801, 11.361222], [5.546664, 2.780406, 10.62362], [3.962975, 7.723021, 9.959998], [5.545755, 5.593696, 9.227706], [3.960394, 3.484528, 8.509937], [5.547325, 1.331731, 7.856977], [3.965431, 6.283751, 7.127855], [5.54455, 4.200314, 6.299702], [3.960865, 2.033795, 5.808535], [0.811784, 3.543615, 15.534369], [7.132137, 8.09903, 16.841898], [8.67962, 5.669981, 16.546125], [7.099213, 3.62632, 18.117876], [8.695393, 8.562888, 18.910581], [7.12067, 6.423587, 19.424339], [8.692675, 4.333327, 20.151304], [7.104285, 5.947159, 0.445579], [8.696951, 3.855729, 1.143424], [7.106215, 1.730957, 1.681476], [8.68118, 6.655026, 2.503247], [7.111789, 4.555215, 3.452686], [8.70371, 2.199626, 3.749416], [5.564984, 6.809293, 5.026404], [8.714977, 8.444216, 14.794218], [7.127639, 6.28649, 14.252245], [8.72113, 4.21239, 13.497672], [7.133976, 9.160602, 12.733189], [8.712512, 7.016774, 12.062229], [7.131515, 4.897801, 11.361222], [8.716033, 2.781658, 10.628077], [7.130353, 7.723021, 9.959998], [8.715142, 5.595295, 9.228111], [7.130342, 3.484528, 8.509937], [8.716299, 1.332659, 7.858018], [7.135262, 6.283751, 7.127855], [8.713629, 4.200373, 6.299678], [7.129541, 2.033795, 5.808535]]}, "relaxed_by_dft_angstrom": {"symbols": ["W", "W", "W", "Al", "W", "W", "W", "W", "W", "W", "W", "W", "W", "W", "W", "W", "W", "W", "W", "W", "W", "W", "W", "W", "W", "W", "W", "W", "W", "W", "W", "W", "W", "W", "W", "W", "W", "W", "W", "W", "W", "W", "W", "W", "W", "W", "W", "W", "W", "W", "W", "W", "W", "W", "W", "W", "W", "W", "W", "W", "W", "W", "W", "W", "W", "W", "W", "W", "W", "W", "W", "W", "W", "W", "W", "W", "W", "W", "W", "W", "W", "W", "W", "W"], "cell": [[9.5064, 0.0, 0.0], [0.0, 7.085652, 0.0], [0.0, 3.306638, 20.520443]], "positions": [[4.009437, 3.579216, 15.564928], [0.77729, 7.946027, 16.879673], [2.4022, 5.64923, 16.45063], [0.759064, 3.668714, 18.110841], [2.34237, 8.544357, 18.914004], [0.75822, 6.396993, 19.492125], [2.341177, 4.326171, 20.161314], [0.7498, 5.962618, 0.426875], [2.335641, 3.838894, 1.15371], [0.753664, 1.702659, 1.70854], [2.307228, 6.639834, 2.504429], [0.762272, 4.54628, 3.421434], [2.361196, 2.194559, 3.758141], [8.768505, 6.816309, 5.022359], [2.370865, 8.486085, 14.792916], [0.794927, 6.326255, 14.226621], [2.374675, 4.22343, 13.479883], [0.79892, 9.162563, 12.722497], [2.384225, 7.026327, 12.062069], [0.80072, 4.91221, 11.360459], [2.385837, 2.791566, 10.623395], [0.802469, 7.732335, 9.951537], [2.385728, 5.606372, 9.221548], [0.802035, 3.496034, 8.508904], [2.389579, 1.343376, 7.858635], [0.81534, 6.292125, 7.127183], [2.385779, 4.209379, 6.297809], [0.801538, 2.045874, 5.812532], [7.128869, 3.58008, 15.553862], [3.931209, 8.101565, 16.858386], [5.521791, 5.731077, 17.225736], [3.92199, 3.604192, 18.130713], [5.510069, 8.553101, 18.913776], [3.921732, 6.410658, 19.433125], [5.504979, 4.316092, 20.162527], [3.922028, 5.933304, 0.459293], [5.509288, 3.845297, 1.150318], [3.925031, 1.71529, 1.694388], [5.479705, 6.640106, 2.515098], [3.931883, 4.533486, 3.459455], [5.529442, 2.203813, 3.762953], [2.438086, 6.813105, 5.023621], [5.54813, 8.467747, 14.800212], [3.959458, 6.323301, 14.254984], [5.553226, 4.228048, 13.461629], [3.967243, 9.167755, 12.731517], [5.552393, 7.025248, 12.064989], [3.970883, 4.912355, 11.359672], [5.554451, 2.791052, 10.625265], [3.972558, 7.732852, 9.959198], [5.554595, 5.603247, 9.222089], [3.971066, 3.496923, 8.506143], [5.559141, 1.343465, 7.85891], [3.983757, 6.295291, 7.130964], [5.552884, 4.209106, 6.294075], [3.972102, 2.042836, 5.810192], [0.804938, 3.515261, 15.516021], [7.126676, 8.090881, 16.859208], [8.672787, 5.653967, 16.459336], [7.065053, 3.596821, 18.120545], [8.683984, 8.542588, 18.909854], [7.102761, 6.40633, 19.42876], [8.67061, 4.325489, 20.149732], [7.084551, 5.933123, 0.45533], [8.681159, 3.838474, 1.150873], [7.091218, 1.713538, 1.691295], [8.65366, 6.639189, 2.503706], [7.100969, 4.535467, 3.454895], [8.69536, 2.197019, 3.757337], [5.606581, 6.816443, 5.029488], [8.725117, 8.485155, 14.796644], [7.137348, 6.323318, 14.253908], [8.731625, 4.224101, 13.477351], [7.137516, 9.166183, 12.730126], [8.721689, 7.026707, 12.061897], [7.136064, 4.912129, 11.359834], [8.723393, 2.791612, 10.623097], [7.138527, 7.732185, 9.95894], [8.723831, 5.606743, 9.22147], [7.139375, 3.497154, 8.50666], [8.728291, 1.343697, 7.859], [7.153924, 6.295361, 7.131269], [8.720673, 4.210834, 6.2992], [7.139063, 2.045566, 5.810827]]}}, {"cell": "Σ5(210) tilt boundary with one Al", "site": "interstitial, 10 neighbours at 2.47–3.03 Å and the next at 3.99", "energy_from_the_grain_eV": -0.625, "k_mesh": [4, 5, 2], "energy_eV": -873889.362369158, "stress_GPa": [[0.0108, -0.0017, -0.3377], [-0.0017, 3.6428, -0.9666], [-0.3377, -0.9666, -3.1974]], "total_site_moment_bohr_magnetons": 0.0, "start_made_by": "relaxation in the learned potential PET-OMat", "start_angstrom": {"symbols": ["W", "W", "W", "W", "W", "W", "W", "W", "W", "W", "W", "W", "W", "W", "W", "W", "W", "W", "W", "W", "W", "W", "W", "W", "W", "W", "W", "W", "W", "W", "W", "W", "W", "W", "W", "W", "W", "W", "W", "W", "W", "W", "W", "W", "W", "W", "W", "W", "W", "W", "W", "W", "W", "W", "W", "W", "W", "W", "W", "W", "W", "W", "W", "W", "W", "W", "W", "W", "W", "W", "W", "W", "W", "W", "W", "W", "W", "W", "W", "W", "W", "W", "W", "W", "Al"], "cell": [[9.5064, 0.0, 0.0], [0.0, 7.085652, 0.0], [0.0, 3.306638, 20.520443]], "positions": [[4.602856, 3.68867, 15.619649], [0.76358, 8.125454, 16.818272], [2.357671, 5.841898, 17.15464], [0.719744, 3.770373, 18.222327], [2.353496, 8.680028, 18.911347], [0.77289, 6.566651, 19.47524], [2.351485, 4.462748, 20.20075], [0.764887, 6.077198, 0.464412], [2.355129, 3.983657, 1.168001], [0.76631, 1.849842, 1.713586], [2.343611, 6.76792, 2.504721], [0.773767, 4.657439, 3.477345], [2.363925, 2.293548, 3.761386], [8.740702, 6.835352, 5.017967], [2.375282, 8.272296, 14.689034], [0.786646, 6.136238, 14.234104], [2.380426, 4.069899, 13.605753], [0.787786, 9.063283, 12.704837], [2.375447, 6.890708, 12.039738], [0.815894, 4.798412, 11.322977], [2.376743, 2.681022, 10.617144], [0.796551, 7.6269, 9.93361], [2.375834, 5.510462, 9.194069], [0.796015, 3.406218, 8.488846], [2.377404, 1.262836, 7.839095], [0.799254, 6.215039, 7.090346], [2.374629, 4.156334, 6.298297], [0.792964, 1.994746, 5.793305], [7.148263, 3.640711, 15.526258], [3.96427, 8.125454, 16.818272], [5.557124, 5.883353, 17.202015], [3.967478, 3.770373, 18.222327], [5.525832, 8.69564, 18.907127], [3.937368, 6.566651, 19.47524], [5.535198, 4.475095, 20.192806], [3.938083, 6.077198, 0.464412], [5.524594, 3.986068, 1.167696], [3.940682, 1.849842, 1.713586], [5.516608, 6.769694, 2.501027], [3.941575, 4.657439, 3.477345], [5.532241, 2.296015, 3.761674], [2.395063, 6.833841, 5.022749], [5.569333, 8.30166, 14.716149], [3.962612, 6.136238, 14.234104], [5.57761, 4.079024, 13.28476], [3.967022, 9.063283, 12.704837], [5.53832, 6.897665, 12.018119], [3.935774, 4.798412, 11.322977], [5.538791, 2.671562, 10.55948], [3.956935, 7.6269, 9.93361], [5.535765, 5.51357, 9.178544], [3.954879, 3.406218, 8.488846], [5.544265, 1.256954, 7.824719], [3.961598, 6.215039, 7.090346], [5.540637, 4.156025, 6.294164], [3.9576, 1.994746, 5.793305], [0.18727, 3.68867, 15.619649], [7.117125, 8.286828, 16.813396], [8.664618, 5.883353, 17.202015], [7.096811, 3.760218, 18.08983], [8.68756, 8.69564, 18.907127], [7.108329, 6.577593, 19.463978], [8.674172, 4.475095, 20.192806], [7.104685, 6.083929, 0.450408], [8.692064, 3.986068, 1.167696], [7.106696, 1.855695, 1.71284], [8.677014, 6.769694, 2.501027], [7.110871, 4.66217, 3.476177], [8.702009, 2.296015, 3.761674], [5.555824, 6.835352, 5.017967], [8.687631, 8.30166, 14.716149], [7.127829, 6.145903, 14.23544], [8.689642, 4.079024, 13.28476], [7.130604, 9.037819, 12.662495], [8.718974, 6.897665, 12.018119], [7.129034, 4.806208, 11.262071], [8.721095, 2.671562, 10.55948], [7.129943, 7.626096, 9.914367], [8.722303, 5.51357, 9.178544], [7.128647, 3.405199, 8.474735], [8.716943, 1.256954, 7.824719], [7.133626, 6.212242, 7.078268], [8.715021, 4.156025, 6.294164], [7.128482, 1.991442, 5.790048], [2.368296, 3.061707, 16.459021]]}, "relaxed_by_dft_angstrom": {"symbols": ["W", "W", "W", "W", "W", "W", "W", "W", "W", "W", "W", "W", "W", "W", "W", "W", "W", "W", "W", "W", "W", "W", "W", "W", "W", "W", "W", "W", "W", "W", "W", "W", "W", "W", "W", "W", "W", "W", "W", "W", "W", "W", "W", "W", "W", "W", "W", "W", "W", "W", "W", "W", "W", "W", "W", "W", "W", "W", "W", "W", "W", "W", "W", "W", "W", "W", "W", "W", "W", "W", "W", "W", "W", "W", "W", "W", "W", "W", "W", "W", "W", "W", "W", "W", "Al"], "cell": [[9.5064, 0.0, 0.0], [0.0, 7.085652, 0.0], [0.0, 3.306638, 20.520443]], "positions": [[4.581748, 3.720147, 15.596073], [0.76425, 8.07369, 16.825228], [2.361906, 5.862897, 17.159187], [0.726332, 3.758107, 18.215329], [2.355896, 8.680699, 18.898111], [0.771556, 6.549792, 19.487159], [2.352161, 4.454815, 20.18119], [0.758526, 6.061392, 0.464726], [2.351666, 3.964348, 1.160123], [0.762448, 1.825022, 1.712314], [2.323327, 6.74314, 2.504963], [0.77176, 4.625929, 3.472648], [2.365153, 2.269938, 3.758134], [8.766153, 6.836257, 5.021237], [2.369537, 8.302216, 14.717903], [0.782898, 6.154858, 14.248148], [2.370961, 4.094499, 13.595851], [0.783499, 9.074753, 12.711256], [2.375321, 6.907986, 12.048279], [0.815522, 4.816854, 11.322199], [2.377868, 2.699554, 10.617048], [0.79781, 7.645363, 9.936842], [2.379209, 5.528949, 9.197223], [0.800387, 3.423347, 8.484064], [2.384721, 1.28097, 7.841595], [0.810337, 6.232699, 7.097373], [2.381854, 4.166565, 6.291347], [0.803109, 2.002089, 5.796165], [7.117187, 3.620627, 15.487153], [3.959941, 8.075256, 16.825456], [5.559102, 5.869446, 17.210196], [3.987541, 3.75937, 18.216337], [5.524966, 8.685287, 18.904998], [3.937026, 6.550209, 19.487586], [5.534069, 4.460784, 20.193078], [3.935765, 6.061522, 0.465674], [5.520258, 3.968619, 1.165657], [3.935849, 1.824087, 1.712849], [5.500832, 6.73847, 2.515203], [3.941843, 4.626134, 3.470947], [5.533612, 2.273553, 3.756465], [2.425536, 6.829099, 5.017953], [5.558126, 8.355116, 14.72863], [3.957976, 6.154388, 14.248988], [5.564461, 4.099421, 13.267272], [3.962513, 9.075214, 12.711054], [5.539095, 6.914494, 12.0256], [3.93826, 4.817433, 11.322185], [5.541565, 2.68377, 10.559519], [3.960877, 7.645651, 9.937307], [5.539082, 5.529663, 9.181851], [3.961029, 3.423645, 8.484572], [5.55081, 1.272055, 7.827183], [3.972834, 6.233311, 7.101004], [5.546186, 4.163605, 6.292172], [3.965571, 2.004175, 5.796854], [0.141785, 3.726949, 15.597719], [7.115736, 8.226334, 16.818174], [8.665283, 5.870385, 17.209558], [7.108346, 3.728375, 18.069401], [8.692456, 8.685792, 18.905165], [7.10745, 6.557565, 19.468963], [8.67619, 4.461094, 20.190589], [7.100739, 6.06397, 0.450338], [8.689515, 3.968791, 1.164849], [7.102957, 1.829801, 1.71154], [8.657061, 6.739596, 2.511312], [7.109791, 4.624906, 3.468195], [8.704723, 2.274107, 3.756175], [5.572408, 6.836889, 5.02415], [8.685033, 8.357717, 14.729342], [7.125554, 6.1601, 14.249862], [8.686043, 4.098591, 13.265448], [7.125796, 9.040696, 12.664539], [8.717893, 6.914599, 12.025785], [7.129521, 4.81805, 11.264323], [8.721226, 2.683747, 10.559388], [7.132901, 7.637963, 9.913764], [8.726535, 5.529562, 9.181897], [7.1342, 3.421688, 8.470221], [8.725286, 1.271628, 7.826683], [7.145409, 6.22612, 7.080723], [8.724427, 4.162956, 6.292104], [7.137271, 2.000779, 5.793696], [2.360206, 3.059205, 16.446905]]}}], "run_times": ["r²SCAN equation of state in the DFT code (1 atoms): 12 s on 16 vCPUs (Intel Xeon).", "vibrations with the learned potential PET-OMat (128 atoms): 84 s on 16 vCPUs (AMD EPYC).", "search for sites, and vibrations, with the learned potential PET-OMat, 4 runs (84 to 128 atoms): 78 to 222 s each on 16 vCPUs (AMD EPYC, Intel Xeon).", "r²SCAN relaxation, 11 runs (84 to 128 atoms): 60 to 1,632 s each on 16 vCPUs (AMD EPYC, Intel Xeon).", "search for the boundary's structure with the learned potential PET-OMat, 3 runs (84 to 108 atoms): 39 to 58 s each on 16 vCPUs (AMD EPYC, Intel Xeon).", "r²SCAN relaxation, 4 runs (96 to 97 atoms): 114 to 493 s each on 60 vCPUs (AMD EPYC)."]}